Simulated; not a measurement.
{"material": "O in W at 700 K", "family": "solutes at the grain boundaries of liners, plugs and other chip metals", "design": {"metal": "W", "solute": "O", "kelvin": 700}, "subject": "A solute's segregation to high-angle grain boundaries of a metal", "method": "The DFT code: r²SCAN with PAW at 420 eV and Gaussian smearing of 0.2 eV, extrapolated to none, with spin where the host is Co, and a starting spin on solutes that may keep one. One solute lies in a crystal of 96 to 128 atoms, or at one of three high-angle boundaries in a periodic bicrystal of 80 to 112. The learned potential PET-OMat (or PET-MAD, for Ti, and for O and F in Co, Mo and W) picks up to four sites at each, and DFT relaxes them. The boundaries' widths, the harmonic vibrations and the thermal expansion come from such a potential. White and Coghlan's isotherm combines the sites. Each energy is corrected, from DFT's stress, for the strain that the cell would release if the grain could swell or the boundary widen. The boundary's stiffness is the potential's.", "check_against_measurements": {"summary": "No usable free energy of one solute was found measured in any of these metals, so the checks are on others. On fourteen pairs in Cu, Ni, Al, Pt and Nb, the change between two solutes was 0.28 eV off, against 0.46 for predicting no change, and on ten in Fe it was 0.55 against 0.35, mostly since P and S were 1.1 and 0.7 eV too strong, with nearly every large change in the right direction. The measured values were about 0.6 of ours, so the error grows with the strength. Four pairs in hcp metals were checked, which is too few for a verdict. Ca and Y in Mg (−0.37 and −0.25 eV) were near the −0.32 and −0.27 that we derived from single boundaries' profiles (Mouhib 2024, whose own value from the peak is about −0.16, and Robson 2016). Co and Cr in Zr were too strong by 1.2 and 0.5 eV, against tracer diffusion's −0.07 and 0 (Corvalán Moya 2007), and the cause is unchecked. In an as-grown Ru film, which needn't be at equilibrium, one impurity that segregates in our calculation wasn't enriched at the boundaries (Wang and co-workers). Nothing checks the deepest site or the added volume, and the clean boundaries' energies, which the reports print, failed a check against hot metals, by threefold in W and Mo.", "properties": {"free energy of segregation to the boundaries": {"bar": "unchecked", "least_change_taken_as_resolved": "0.7 eV"}}, "failed": {"a clean boundary's energy": "an error in a change of 0.60 in the logarithm, against a bar of 0.30 and 0.50 for predicting no change"}}, "limits": "Three ordered boundaries stand for a polycrystal's. The sites fill independently, so solutes neither attract nor repel one another, beyond their own images 5 to 10 Å away. Whether the solute would dissolve or precipitate isn't tested. A site is set aside if the boundary rebuilds around it and stays so without the solute. In the small cell one grain can slide about 1 Å towards a solute. Such sites are kept, and their number is rough. A solute with no preference comes out near −0.05 eV, since the sites that are counted can make several monolayers. The boundaries in Ti, hcp Co and Au include twins or other boundaries of low energy, since some that are more general rebuild in the potential. r²SCAN in the DFT code gives hcp Co a fault of −75 mJ/m², against a measured 27 (Korner 1983), and magnetises Pd, which is held nonmagnetic here. The causes are unchecked. A solute with spin starts from one state in each cell, and no lower one is sought. In test cells of non-magnetic metals, of which only Cu's had a grain boundary, other starts lowered none by more than 0.13 eV, except Co in Au (0.7 eV). At the twist boundaries of Ti and hcp Co, the k-mesh lacks some of the cell's symmetry along its long axis, which the DFT code may warn of. The effect wasn't measured.", "values": [{"property": "volume that one dissolved atom adds", "value": 9.432, "unit": "Å³"}, {"property": "free energy of segregation to the boundaries", "value": -3.082, "unit": "eV"}, {"property": "segregation energy at the deepest site that was calculated", "value": -3.728, "unit": "eV"}], "free_energy_of_segregation_eV_by_kelvin": {"400": -3.235, "500": -3.182, "600": -3.132, "700": -3.082, "800": -3.031, "900": -2.979}, "report": "W is bcc here, with a = 3.169 Å and a bulk modulus of 320 GPa.\nIn the grain, O (interstitial, 4 neighbours at 1.95 Å and the next at 2.91) changes the volume by +9.43 Å³, or +59% of one W atom's. The learned potential PET-MAD relaxed that cell, and r²SCAN relaxed it further.\nAnother site there (in place of one W, 5 neighbours at 2.05–2.21 Å and the next at 3.44) is 0.32 eV higher.\nThe energy to move one O from the grain to each site, without vibrations, so that a negative one attracts it. The learned potential PET-MAD picked and first relaxed these sites, and r²SCAN in the DFT code relaxed them further wherever its forces asked for that. A site's number names a place in that clean boundary, and is the same for every solute in this metal. Its count can take in other sites that are nearly alike.\n  Σ3(111) tilt, clean 2.58 J/m² at 0 K:\n    -3.26 eV, counted as 5.7 sites/nm² (interstitial, 6 neighbours at 2.14–2.30 Å and the next at 3.43)\n    -2.71 eV, counted as 5.7 sites/nm² (interstitial, with like sites only 2.86 Å apart, 6 neighbours at 2.13–2.25 Å and the next at 3.38)\n    -2.43 eV, counted as 34.5 sites/nm² (interstitial, 5 neighbours at 1.97–2.21 Å and the next at 3.34)\n    -2.36 eV, counted as 5.7 sites/nm² (in place of one W, 1.3 Å from site 2, 5 neighbours at 2.05–2.14 Å and the next at 3.37)\n  Σ5(310) tilt, clean 2.38 J/m² at 0 K:\n    -2.70 eV, counted as 6.3 sites/nm² (interstitial, 5 neighbours at 2.01–2.23 Å and the next at 3.27)\n    -2.57 eV, counted as 12.6 sites/nm² (interstitial, with like sites only 1.99 Å apart, 4 neighbours at 1.94–2.06 Å and the next at 2.88)\n    -2.54 eV, counted as 6.3 sites/nm² (interstitial, 6 neighbours at 2.06–2.62 Å and the next at 3.02)\n    -1.86 eV, counted as 6.3 sites/nm² (in place of one W, 1.3 Å from site 1, with like sites only 2.57 Å apart, 4 neighbours at 2.03–2.14 Å and the next at 3.34)\n  Σ5(210) tilt, clean 2.93 J/m² at 0 K:\n    -3.73 eV, counted as 4.5 sites/nm² (interstitial, 5 neighbours at 2.08–2.31 Å and the next at 3.26)\n    -3.50 eV, counted as 4.5 sites/nm² (interstitial, 5 neighbours at 2.02–2.15 Å and the next at 3.34)\n    -3.40 eV, counted as 4.5 sites/nm² (interstitial, 5 neighbours at 2.00–2.42 Å and the next at 3.17)\nTo the three boundaries together, at 700 K and a quarter of a monolayer, the free energy of segregation is -3.08 eV. It would be -3.24 without the vibrations and thermal expansion, which are the learned potential's, on the structures that it relaxed.", "cells": [{"cell": "clean grain", "k_mesh": [6, 6, 6], "energy_eV": -1330853.9643856292, "stress_GPa": [[0.0317, 0.0, -0.0], [0.0, 0.0317, 0.0], [-0.0, 0.0, 0.0317]], "total_site_moment_bohr_magnetons": 0.0, "start_made_by": "the ideal lattice", "start_angstrom": {"symbols": ["W", "W", "W", "W", "W", "W", "W", "W", "W", "W", "W", "W", "W", "W", "W", "W", "W", "W", "W", "W", "W", "W", "W", "W", "W", "W", "W", "W", "W", "W", "W", "W", "W", "W", "W", "W", "W", "W", "W", "W", "W", "W", "W", "W", "W", "W", "W", "W", "W", "W", "W", "W", "W", "W", "W", "W", "W", "W", "W", "W", "W", "W", "W", "W", "W", "W", "W", "W", "W", "W", "W", "W", "W", "W", "W", "W", "W", "W", "W", "W", "W", "W", "W", "W", "W", "W", "W", "W", "W", "W", "W", "W", "W", "W", "W", "W", "W", "W", "W", "W", "W", "W", "W", "W", "W", "W", "W", "W", "W", "W", "W", "W", "W", "W", "W", "W", "W", "W", "W", "W", "W", "W", "W", "W", "W", "W", "W", "W"], "cell": [[12.6752, 0.0, 0.0], [0.0, 12.6752, 0.0], [0.0, 0.0, 12.6752]], "positions": [[0.0, 0.0, 0.0], [1.5844, 1.5844, 1.5844], [0.0, 0.0, 3.1688], [1.5844, 1.5844, 4.7532], [0.0, 0.0, 6.3376], [1.5844, 1.5844, 7.922], [0.0, 0.0, 9.5064], [1.5844, 1.5844, 11.0908], [0.0, 3.1688, 0.0], [1.5844, 4.7532, 1.5844], [0.0, 3.1688, 3.1688], [1.5844, 4.7532, 4.7532], [0.0, 3.1688, 6.3376], [1.5844, 4.7532, 7.922], [0.0, 3.1688, 9.5064], [1.5844, 4.7532, 11.0908], [0.0, 6.3376, 0.0], [1.5844, 7.922, 1.5844], [0.0, 6.3376, 3.1688], [1.5844, 7.922, 4.7532], [0.0, 6.3376, 6.3376], [1.5844, 7.922, 7.922], [0.0, 6.3376, 9.5064], [1.5844, 7.922, 11.0908], [0.0, 9.5064, 0.0], [1.5844, 11.0908, 1.5844], [0.0, 9.5064, 3.1688], [1.5844, 11.0908, 4.7532], [0.0, 9.5064, 6.3376], [1.5844, 11.0908, 7.922], [0.0, 9.5064, 9.5064], [1.5844, 11.0908, 11.0908], [3.1688, 0.0, 0.0], [4.7532, 1.5844, 1.5844], [3.1688, 0.0, 3.1688], [4.7532, 1.5844, 4.7532], [3.1688, 0.0, 6.3376], [4.7532, 1.5844, 7.922], [3.1688, 0.0, 9.5064], [4.7532, 1.5844, 11.0908], [3.1688, 3.1688, 0.0], [4.7532, 4.7532, 1.5844], [3.1688, 3.1688, 3.1688], [4.7532, 4.7532, 4.7532], [3.1688, 3.1688, 6.3376], [4.7532, 4.7532, 7.922], [3.1688, 3.1688, 9.5064], [4.7532, 4.7532, 11.0908], [3.1688, 6.3376, 0.0], [4.7532, 7.922, 1.5844], [3.1688, 6.3376, 3.1688], [4.7532, 7.922, 4.7532], [3.1688, 6.3376, 6.3376], [4.7532, 7.922, 7.922], [3.1688, 6.3376, 9.5064], [4.7532, 7.922, 11.0908], [3.1688, 9.5064, 0.0], [4.7532, 11.0908, 1.5844], [3.1688, 9.5064, 3.1688], [4.7532, 11.0908, 4.7532], [3.1688, 9.5064, 6.3376], [4.7532, 11.0908, 7.922], [3.1688, 9.5064, 9.5064], [4.7532, 11.0908, 11.0908], [6.3376, 0.0, 0.0], [7.922, 1.5844, 1.5844], [6.3376, 0.0, 3.1688], [7.922, 1.5844, 4.7532], [6.3376, 0.0, 6.3376], [7.922, 1.5844, 7.922], [6.3376, 0.0, 9.5064], [7.922, 1.5844, 11.0908], [6.3376, 3.1688, 0.0], [7.922, 4.7532, 1.5844], [6.3376, 3.1688, 3.1688], [7.922, 4.7532, 4.7532], [6.3376, 3.1688, 6.3376], [7.922, 4.7532, 7.922], [6.3376, 3.1688, 9.5064], [7.922, 4.7532, 11.0908], [6.3376, 6.3376, 0.0], [7.922, 7.922, 1.5844], [6.3376, 6.3376, 3.1688], [7.922, 7.922, 4.7532], [6.3376, 6.3376, 6.3376], [7.922, 7.922, 7.922], [6.3376, 6.3376, 9.5064], [7.922, 7.922, 11.0908], [6.3376, 9.5064, 0.0], [7.922, 11.0908, 1.5844], [6.3376, 9.5064, 3.1688], [7.922, 11.0908, 4.7532], [6.3376, 9.5064, 6.3376], [7.922, 11.0908, 7.922], [6.3376, 9.5064, 9.5064], [7.922, 11.0908, 11.0908], [9.5064, 0.0, 0.0], [11.0908, 1.5844, 1.5844], [9.5064, 0.0, 3.1688], [11.0908, 1.5844, 4.7532], [9.5064, 0.0, 6.3376], [11.0908, 1.5844, 7.922], [9.5064, 0.0, 9.5064], [11.0908, 1.5844, 11.0908], [9.5064, 3.1688, 0.0], [11.0908, 4.7532, 1.5844], [9.5064, 3.1688, 3.1688], [11.0908, 4.7532, 4.7532], [9.5064, 3.1688, 6.3376], [11.0908, 4.7532, 7.922], [9.5064, 3.1688, 9.5064], [11.0908, 4.7532, 11.0908], [9.5064, 6.3376, 0.0], [11.0908, 7.922, 1.5844], [9.5064, 6.3376, 3.1688], [11.0908, 7.922, 4.7532], [9.5064, 6.3376, 6.3376], [11.0908, 7.922, 7.922], [9.5064, 6.3376, 9.5064], [11.0908, 7.922, 11.0908], [9.5064, 9.5064, 0.0], [11.0908, 11.0908, 1.5844], [9.5064, 9.5064, 3.1688], [11.0908, 11.0908, 4.7532], [9.5064, 9.5064, 6.3376], [11.0908, 11.0908, 7.922], [9.5064, 9.5064, 9.5064], [11.0908, 11.0908, 11.0908]]}, "relaxed_by_dft_angstrom": {"symbols": ["W", "W", "W", "W", "W", "W", "W", "W", "W", "W", "W", "W", "W", "W", "W", "W", "W", "W", "W", "W", "W", "W", "W", "W", "W", "W", "W", "W", "W", "W", "W", "W", "W", "W", "W", "W", "W", "W", "W", "W", "W", "W", "W", "W", "W", "W", "W", "W", "W", "W", "W", "W", "W", "W", "W", "W", "W", "W", "W", "W", "W", "W", "W", "W", "W", "W", "W", "W", "W", "W", "W", "W", "W", "W", "W", "W", "W", "W", "W", "W", "W", "W", "W", "W", "W", "W", "W", "W", "W", "W", "W", "W", "W", "W", "W", "W", "W", "W", "W", "W", "W", "W", "W", "W", "W", "W", "W", "W", "W", "W", "W", "W", "W", "W", "W", "W", "W", "W", "W", "W", "W", "W", "W", "W", "W", "W", "W", "W"], "cell": [[12.6752, 0.0, 0.0], [0.0, 12.6752, 0.0], [0.0, 0.0, 12.6752]], "positions": [[-0.0, -0.0, -0.0], [1.5844, 1.5844, 1.5844], [-0.0, -0.0, 3.1688], [1.5844, 1.5844, 4.7532], [-0.0, -0.0, 6.3376], [1.5844, 1.5844, 7.922], [-0.0, -0.0, 9.5064], [1.5844, 1.5844, 11.0908], [-0.0, 3.1688, -0.0], [1.5844, 4.7532, 1.5844], [-0.0, 3.1688, 3.1688], [1.5844, 4.7532, 4.7532], [-0.0, 3.1688, 6.3376], [1.5844, 4.7532, 7.922], [-0.0, 3.1688, 9.5064], [1.5844, 4.7532, 11.0908], [-0.0, 6.3376, -0.0], [1.5844, 7.922, 1.5844], [-0.0, 6.3376, 3.1688], [1.5844, 7.922, 4.7532], [-0.0, 6.3376, 6.3376], [1.5844, 7.922, 7.922], [-0.0, 6.3376, 9.5064], [1.5844, 7.922, 11.0908], [-0.0, 9.5064, -0.0], [1.5844, 11.0908, 1.5844], [-0.0, 9.5064, 3.1688], [1.5844, 11.0908, 4.7532], [-0.0, 9.5064, 6.3376], [1.5844, 11.0908, 7.922], [-0.0, 9.5064, 9.5064], [1.5844, 11.0908, 11.0908], [3.1688, -0.0, -0.0], [4.7532, 1.5844, 1.5844], [3.1688, -0.0, 3.1688], [4.7532, 1.5844, 4.7532], [3.1688, -0.0, 6.3376], [4.7532, 1.5844, 7.922], [3.1688, -0.0, 9.5064], [4.7532, 1.5844, 11.0908], [3.1688, 3.1688, -0.0], [4.7532, 4.7532, 1.5844], [3.1688, 3.1688, 3.1688], [4.7532, 4.7532, 4.7532], [3.1688, 3.1688, 6.3376], [4.7532, 4.7532, 7.922], [3.1688, 3.1688, 9.5064], [4.7532, 4.7532, 11.0908], [3.1688, 6.3376, -0.0], [4.7532, 7.922, 1.5844], [3.1688, 6.3376, 3.1688], [4.7532, 7.922, 4.7532], [3.1688, 6.3376, 6.3376], [4.7532, 7.922, 7.922], [3.1688, 6.3376, 9.5064], [4.7532, 7.922, 11.0908], [3.1688, 9.5064, -0.0], [4.7532, 11.0908, 1.5844], [3.1688, 9.5064, 3.1688], [4.7532, 11.0908, 4.7532], [3.1688, 9.5064, 6.3376], [4.7532, 11.0908, 7.922], [3.1688, 9.5064, 9.5064], [4.7532, 11.0908, 11.0908], [6.3376, -0.0, -0.0], [7.922, 1.5844, 1.5844], [6.3376, -0.0, 3.1688], [7.922, 1.5844, 4.7532], [6.3376, -0.0, 6.3376], [7.922, 1.5844, 7.922], [6.3376, -0.0, 9.5064], [7.922, 1.5844, 11.0908], [6.3376, 3.1688, -0.0], [7.922, 4.7532, 1.5844], [6.3376, 3.1688, 3.1688], [7.922, 4.7532, 4.7532], [6.3376, 3.1688, 6.3376], [7.922, 4.7532, 7.922], [6.3376, 3.1688, 9.5064], [7.922, 4.7532, 11.0908], [6.3376, 6.3376, -0.0], [7.922, 7.922, 1.5844], [6.3376, 6.3376, 3.1688], [7.922, 7.922, 4.7532], [6.3376, 6.3376, 6.3376], [7.922, 7.922, 7.922], [6.3376, 6.3376, 9.5064], [7.922, 7.922, 11.0908], [6.3376, 9.5064, -0.0], [7.922, 11.0908, 1.5844], [6.3376, 9.5064, 3.1688], [7.922, 11.0908, 4.7532], [6.3376, 9.5064, 6.3376], [7.922, 11.0908, 7.922], [6.3376, 9.5064, 9.5064], [7.922, 11.0908, 11.0908], [9.5064, -0.0, -0.0], [11.0908, 1.5844, 1.5844], [9.5064, -0.0, 3.1688], [11.0908, 1.5844, 4.7532], [9.5064, -0.0, 6.3376], [11.0908, 1.5844, 7.922], [9.5064, -0.0, 9.5064], [11.0908, 1.5844, 11.0908], [9.5064, 3.1688, -0.0], [11.0908, 4.7532, 1.5844], [9.5064, 3.1688, 3.1688], [11.0908, 4.7532, 4.7532], [9.5064, 3.1688, 6.3376], [11.0908, 4.7532, 7.922], [9.5064, 3.1688, 9.5064], [11.0908, 4.7532, 11.0908], [9.5064, 6.3376, -0.0], [11.0908, 7.922, 1.5844], [9.5064, 6.3376, 3.1688], [11.0908, 7.922, 4.7532], [9.5064, 6.3376, 6.3376], [11.0908, 7.922, 7.922], [9.5064, 6.3376, 9.5064], [11.0908, 7.922, 11.0908], [9.5064, 9.5064, -0.0], [11.0908, 11.0908, 1.5844], [9.5064, 9.5064, 3.1688], [11.0908, 11.0908, 4.7532], [9.5064, 9.5064, 6.3376], [11.0908, 11.0908, 7.922], [9.5064, 9.5064, 9.5064], [11.0908, 11.0908, 11.0908]]}}, {"cell": "grain with one O", "site": "interstitial, 4 neighbours at 1.95 Å and the next at 2.91", "energy_from_the_grain_eV": 0.0, "k_mesh": [6, 6, 6], "energy_eV": -1331419.1881151, "stress_GPa": [[-1.4761, -0.0, 0.0], [-0.0, -1.4761, -0.0], [0.0, -0.0, -1.3963]], "total_site_moment_bohr_magnetons": 0.0, "start_made_by": "relaxation in the learned potential PET-MAD", "start_angstrom": {"symbols": ["W", "W", "W", "W", "W", "W", "W", "W", "W", "W", "W", "W", "W", "W", "W", "W", "W", "W", "W", "W", "W", "W", "W", "W", "W", "W", "W", "W", "W", "W", "W", "W", "W", "W", "W", "W", "W", "W", "W", "W", "W", "W", "W", "W", "W", "W", "W", "W", "W", "W", "W", "W", "W", "W", "W", "W", "W", "W", "W", "W", "W", "W", "W", "W", "W", "W", "W", "W", "W", "W", "W", "W", "W", "W", "W", "W", "W", "W", "W", "W", "W", "W", "W", "W", "W", "W", "W", "W", "W", "W", "W", "W", "W", "W", "W", "W", "W", "W", "W", "W", "W", "W", "W", "W", "W", "W", "W", "W", "W", "W", "W", "W", "W", "W", "W", "W", "W", "W", "W", "W", "W", "W", "W", "W", "W", "W", "W", "W", "O"], "cell": [[12.6752, 0.0, 0.0], [0.0, 12.6752, 0.0], [0.0, 0.0, 12.6752]], "positions": [[-0.175221, 0.001293, 0.06516], [1.58504, 1.608664, 1.634725], [0.001101, 0.001293, 3.186415], [1.58504, 1.583947, 4.772238], [0.002385, 0.001293, 6.339805], [1.58504, 1.585232, 7.925628], [-0.022331, 0.001293, 9.477318], [1.58504, 1.761553, 11.046884], [-0.002243, 3.18378, 0.014522], [1.58504, 4.762592, 1.59498], [0.000565, 3.173383, 3.182983], [1.58504, 4.755001, 4.760641], [-0.000902, 3.171618, 6.344047], [1.58504, 4.761296, 7.918916], [-0.011059, 3.197151, 9.497769], [1.58504, 4.789417, 11.095152], [-0.001899, 6.338893, 0.010059], [1.58504, 7.915193, 1.59498], [-0.000344, 6.338893, 3.178785], [1.58504, 7.922784, 4.760641], [-0.000928, 6.338893, 6.341843], [1.58504, 7.916489, 7.918916], [-0.00419, 6.338893, 9.509013], [1.58504, 7.888368, 11.095152], [-0.002243, 9.494005, 0.014522], [1.58504, 11.069121, 1.634725], [0.000565, 9.504402, 3.182983], [1.58504, 11.093838, 4.772238], [-0.000902, 9.506167, 6.344047], [1.58504, 11.092553, 7.925628], [-0.011059, 9.480634, 9.497769], [1.58504, 10.916232, 11.046884], [3.345301, 0.001293, 0.06516], [4.780899, 1.597391, 1.614274], [3.168979, 0.001293, 3.186415], [4.755366, 1.587234, 4.767997], [3.167694, 0.001293, 6.339805], [4.757131, 1.585768, 7.929061], [3.192411, 0.001293, 9.477318], [4.767527, 1.588576, 11.097522], [3.172323, 3.18378, 0.014522], [4.756644, 4.757561, 1.59769], [3.169515, 3.173383, 3.182983], [4.754624, 4.75588, 4.763497], [3.170982, 3.171618, 6.344047], [4.760651, 4.758556, 7.924467], [3.181139, 3.197151, 9.497769], [4.761008, 4.758938, 11.099143], [3.171979, 6.338893, 0.010059], [4.756644, 7.920224, 1.59769], [3.170424, 6.338893, 3.178785], [4.754624, 7.921905, 4.763497], [3.171008, 6.338893, 6.341843], [4.760651, 7.919229, 7.924467], [3.17427, 6.338893, 9.509013], [4.761008, 7.918848, 11.099143], [3.172323, 9.494005, 0.014522], [4.780899, 11.080394, 1.614274], [3.169515, 9.504402, 3.182983], [4.755366, 11.090551, 4.767997], [3.170982, 9.506167, 6.344047], [4.757131, 11.092017, 7.929061], [3.181139, 9.480634, 9.497769], [4.767527, 11.089209, 11.097522], [6.373165, 0.001293, 0.016892], [7.92264, 1.590522, 1.603031], [6.345043, 0.001293, 3.193127], [7.92264, 1.587261, 4.7702], [6.338749, 0.001293, 6.351403], [7.92264, 1.586676, 7.933259], [6.34634, 0.001293, 9.517063], [7.92264, 1.588231, 11.101985], [6.342685, 3.177261, 0.012901], [7.92264, 4.757769, 1.596759], [6.342303, 3.176904, 3.187576], [7.92264, 4.755265, 4.764877], [6.339627, 3.170876, 6.348546], [7.92264, 4.75504, 7.931833], [6.341309, 3.172897, 9.514353], [7.92264, 4.755945, 11.101002], [6.339692, 6.338893, 0.011042], [7.92264, 7.920016, 1.596759], [6.338787, 6.338893, 3.180211], [7.92264, 7.92252, 4.764877], [6.339012, 6.338893, 6.347167], [7.92264, 7.922745, 7.931833], [6.341516, 6.338893, 9.515285], [7.92264, 7.92184, 11.101002], [6.342685, 9.500524, 0.012901], [7.92264, 11.087263, 1.603031], [6.342303, 9.500881, 3.187576], [7.92264, 11.090524, 4.7702], [6.339627, 9.506909, 6.348546], [7.92264, 11.091109, 7.933259], [6.341309, 9.504888, 9.514353], [7.92264, 11.089554, 11.101985], [9.472115, 0.001293, 0.016892], [11.064381, 1.597391, 1.614274], [9.500237, 0.001293, 3.193127], [11.089914, 1.587234, 4.767997], [9.506531, 0.001293, 6.351403], [11.088149, 1.585768, 7.929061], [9.49894, 0.001293, 9.517063], [11.077753, 1.588576, 11.097522], [9.502595, 3.177261, 0.012901], [11.088636, 4.757561, 1.59769], [9.502977, 3.176904, 3.187576], [11.090656, 4.75588, 4.763497], [9.505652, 3.170876, 6.348546], [11.084629, 4.758556, 7.924467], [9.503971, 3.172897, 9.514353], [11.084272, 4.758938, 11.099143], [9.505588, 6.338893, 0.011042], [11.088636, 7.920224, 1.59769], [9.506493, 6.338893, 3.180211], [11.090656, 7.921905, 4.763497], [9.506267, 6.338893, 6.347167], [11.084629, 7.919229, 7.924467], [9.503764, 6.338893, 9.515285], [11.084272, 7.918848, 11.099143], [9.502595, 9.500524, 0.012901], [11.064381, 11.080394, 1.614274], [9.502977, 9.500881, 3.187576], [11.089914, 11.090551, 4.767997], [9.505652, 9.506909, 6.348546], [11.088149, 11.092017, 7.929061], [9.503971, 9.504888, 9.514353], [11.077753, 11.089209, 11.097522], [1.58504, 0.001293, -0.781578]]}, "relaxed_by_dft_angstrom": {"symbols": ["W", "W", "W", "W", "W", "W", "W", "W", "W", "W", "W", "W", "W", "W", "W", "W", "W", "W", "W", "W", "W", "W", "W", "W", "W", "W", "W", "W", "W", "W", "W", "W", "W", "W", "W", "W", "W", "W", "W", "W", "W", "W", "W", "W", "W", "W", "W", "W", "W", "W", "W", "W", "W", "W", "W", "W", "W", "W", "W", "W", "W", "W", "W", "W", "W", "W", "W", "W", "W", "W", "W", "W", "W", "W", "W", "W", "W", "W", "W", "W", "W", "W", "W", "W", "W", "W", "W", "W", "W", "W", "W", "W", "W", "W", "W", "W", "W", "W", "W", "W", "W", "W", "W", "W", "W", "W", "W", "W", "W", "W", "W", "W", "W", "W", "W", "W", "W", "W", "W", "W", "W", "W", "W", "W", "W", "W", "W", "W", "O"], "cell": [[12.6752, 0.0, 0.0], [0.0, 12.6752, 0.0], [0.0, 0.0, 12.6752]], "positions": [[-0.170591, 0.001293, 0.072187], [1.58504, 1.609065, 1.648824], [-0.004425, 0.001293, 3.191607], [1.58504, 1.585111, 4.769584], [0.001221, 0.001293, 6.34246], [1.58504, 1.590758, 7.920436], [-0.022732, 0.001293, 9.46322], [1.58504, 1.756923, 11.039857], [-0.008136, 3.174089, 0.01649], [1.58504, 4.761884, 1.59377], [3.6e-05, 3.174501, 3.182791], [1.58504, 4.755375, 4.761494], [-0.002126, 3.174527, 6.342765], [1.58504, 4.765042, 7.922347], [-0.01279, 3.200871, 9.493021], [1.58504, 4.77976, 11.099485], [-0.001325, 6.338893, 0.011077], [1.58504, 7.915901, 1.59377], [-0.000536, 6.338893, 3.179364], [1.58504, 7.922411, 4.761494], [-0.002089, 6.338893, 6.343241], [1.58504, 7.912744, 7.922347], [-0.004097, 6.338893, 9.510668], [1.58504, 7.898025, 11.099485], [-0.008136, 9.503697, 0.01649], [1.58504, 11.06872, 1.648824], [3.6e-05, 9.503284, 3.182791], [1.58504, 11.092674, 4.769584], [-0.002126, 9.503259, 6.342765], [1.58504, 11.087028, 7.920436], [-0.01279, 9.476914, 9.493021], [1.58504, 10.920862, 11.039857], [3.340671, 0.001293, 0.072187], [4.784618, 1.599123, 1.619022], [3.174505, 0.001293, 3.191607], [4.758274, 1.588458, 4.769279], [3.168859, 0.001293, 6.34246], [4.758249, 1.586296, 7.929253], [3.192812, 0.001293, 9.46322], [4.757836, 1.594469, 11.095553], [3.178216, 3.174089, 0.01649], [4.75807, 4.757869, 1.598108], [3.170044, 3.174501, 3.182791], [4.754978, 4.756374, 4.763198], [3.172206, 3.174527, 6.342765], [4.762, 4.757444, 7.924002], [3.18287, 3.200871, 9.493021], [4.757722, 4.760442, 11.10139], [3.171405, 6.338893, 0.011077], [4.75807, 7.919917, 1.598108], [3.170616, 6.338893, 3.179364], [4.754978, 7.921411, 4.763198], [3.172169, 6.338893, 6.343241], [4.762, 7.920342, 7.924002], [3.174177, 6.338893, 9.510668], [4.757722, 7.917344, 11.10139], [3.178216, 9.503697, 0.01649], [4.784618, 11.078663, 1.619022], [3.170044, 9.503284, 3.182791], [4.758274, 11.089327, 4.769279], [3.172206, 9.503259, 6.342765], [4.758249, 11.091489, 7.929253], [3.18287, 9.476914, 9.493021], [4.757836, 11.083316, 11.095553], [6.363508, 0.001293, 0.012558], [7.92264, 1.59043, 1.601376], [6.348789, 0.001293, 3.189697], [7.92264, 1.588422, 4.768802], [6.339122, 0.001293, 6.350549], [7.92264, 1.586868, 7.932679], [6.345631, 0.001293, 9.518273], [7.92264, 1.587658, 11.100967], [6.344189, 3.173975, 0.010653], [7.92264, 4.75777, 1.597601], [6.341191, 3.178252, 3.188042], [7.92264, 4.756451, 4.76599], [6.340121, 3.171231, 6.348846], [7.92264, 4.755606, 7.932635], [6.341616, 3.174323, 9.513935], [7.92264, 4.757343, 11.10081], [6.34109, 6.338893, 0.011234], [7.92264, 7.920015, 1.597601], [6.339354, 6.338893, 3.179408], [7.92264, 7.921334, 4.76599], [6.340199, 6.338893, 6.346053], [7.92264, 7.922179, 7.932635], [6.341518, 6.338893, 9.514442], [7.92264, 7.920442, 11.10081], [6.344189, 9.503811, 0.010653], [7.92264, 11.087356, 1.601376], [6.341191, 9.499533, 3.188042], [7.92264, 11.089363, 4.768802], [6.340121, 9.506554, 6.348846], [7.92264, 11.090917, 7.932679], [6.341616, 9.503463, 9.513935], [7.92264, 11.090128, 11.100967], [9.481772, 0.001293, 0.012558], [11.060662, 1.599123, 1.619022], [9.496491, 0.001293, 3.189697], [11.087006, 1.588458, 4.769279], [9.506158, 0.001293, 6.350549], [11.087031, 1.586296, 7.929253], [9.499649, 0.001293, 9.518273], [11.087444, 1.594469, 11.095553], [9.501091, 3.173975, 0.010653], [11.08721, 4.757869, 1.598108], [9.504089, 3.178252, 3.188042], [11.090302, 4.756374, 4.763198], [9.505158, 3.171231, 6.348846], [11.08328, 4.757444, 7.924002], [9.503664, 3.174323, 9.513935], [11.087558, 4.760442, 11.10139], [9.50419, 6.338893, 0.011234], [11.08721, 7.919917, 1.598108], [9.505926, 6.338893, 3.179408], [11.090302, 7.921411, 4.763198], [9.505081, 6.338893, 6.346053], [11.08328, 7.920342, 7.924002], [9.503762, 6.338893, 9.514442], [11.087558, 7.917344, 11.10139], [9.501091, 9.503811, 0.010653], [11.060662, 11.078663, 1.619022], [9.504089, 9.499533, 3.188042], [11.087006, 11.089327, 4.769279], [9.505158, 9.506554, 6.348846], [11.087031, 11.091489, 7.929253], [9.503664, 9.503463, 9.513935], [11.087444, 11.083316, 11.095553], [1.58504, 0.001293, -0.781578]]}}, {"cell": "grain with one O", "site": "in place of one W, 5 neighbours at 2.05–2.21 Å and the next at 3.44", "energy_from_the_grain_eV": 0.316, "k_mesh": [6, 6, 6], "energy_eV": -1321021.613325021, "stress_GPa": [[0.1701, 0.0, -0.0], [0.0, 0.7394, -0.0], [-0.0, -0.0, 0.7394]], "total_site_moment_bohr_magnetons": 0.0, "start_made_by": "relaxation in the learned potential PET-MAD", "start_angstrom": {"symbols": ["O", "W", "W", "W", "W", "W", "W", "W", "W", "W", "W", "W", "W", "W", "W", "W", "W", "W", "W", "W", "W", "W", "W", "W", "W", "W", "W", "W", "W", "W", "W", "W", "W", "W", "W", "W", "W", "W", "W", "W", "W", "W", "W", "W", "W", "W", "W", "W", "W", "W", "W", "W", "W", "W", "W", "W", "W", "W", "W", "W", "W", "W", "W", "W", "W", "W", "W", "W", "W", "W", "W", "W", "W", "W", "W", "W", "W", "W", "W", "W", "W", "W", "W", "W", "W", "W", "W", "W", "W", "W", "W", "W", "W", "W", "W", "W", "W", "W", "W", "W", "W", "W", "W", "W", "W", "W", "W", "W", "W", "W", "W", "W", "W", "W", "W", "W", "W", "W", "W", "W", "W", "W", "W", "W", "W", "W", "W", "W"], "cell": [[12.6752, 0.0, 0.0], [0.0, 12.6752, 0.0], [0.0, 0.0, 12.6752]], "positions": [[1.287612, 0.001355, 0.004552], [1.517373, 1.54349, 1.546687], [-0.042048, 0.001355, 3.178988], [1.576409, 1.584855, 4.749793], [-0.007449, 0.001355, 6.342152], [1.576409, 1.584855, 7.93451], [-0.042048, 0.001355, 9.505315], [1.517373, 1.54349, 11.137617], [-0.042048, 3.175792, 0.004552], [1.576409, 4.746596, 1.588052], [-0.003243, 3.15817, 3.161366], [1.573995, 4.750503, 4.7537], [-0.009488, 3.169746, 6.342152], [1.573995, 4.750503, 7.930603], [-0.003243, 3.15817, 9.522937], [1.576409, 4.746596, 11.096252], [-0.007449, 6.338955, 0.004552], [1.576409, 7.931313, 1.588052], [-0.009488, 6.338955, 3.172943], [1.573995, 7.927407, 4.7537], [-0.008288, 6.338955, 6.342152], [1.573995, 7.927407, 7.930603], [-0.009488, 6.338955, 9.511361], [1.576409, 7.931313, 11.096252], [-0.042048, 9.502118, 0.004552], [1.517373, 11.13442, 1.546687], [-0.003243, 9.51974, 3.161366], [1.576409, 11.093055, 4.749793], [-0.009488, 9.508164, 6.342152], [1.576409, 11.093055, 7.93451], [-0.003243, 9.51974, 9.522937], [1.517373, 11.13442, 11.137617], [3.330369, 0.001355, 0.004552], [4.761454, 1.589768, 1.592964], [3.152647, 0.001355, 3.167708], [4.740684, 1.584758, 4.755075], [3.155645, 0.001355, 6.342152], [4.740684, 1.584758, 7.929229], [3.152647, 0.001355, 9.516595], [4.761454, 1.589768, 11.091339], [3.152647, 3.164511, 0.004552], [4.740684, 4.751878, 1.587955], [3.152902, 3.160567, 3.163763], [4.741553, 4.754319, 4.757515], [3.157084, 3.168638, 6.342152], [4.741553, 4.754319, 7.926788], [3.152902, 3.160567, 9.52054], [4.740684, 4.751878, 11.096349], [3.155645, 6.338955, 0.004552], [4.740684, 7.926032, 1.587955], [3.157084, 6.338955, 3.171835], [4.741553, 7.923591, 4.757515], [3.157634, 6.338955, 6.342152], [4.741553, 7.923591, 7.926788], [3.157084, 6.338955, 9.512468], [4.740684, 7.926032, 11.096349], [3.152647, 9.513399, 0.004552], [4.761454, 11.088142, 1.592964], [3.152902, 9.517343, 3.163763], [4.740684, 11.093152, 4.755075], [3.157084, 9.509271, 6.342152], [4.740684, 11.093152, 7.929229], [3.152902, 9.517343, 9.52054], [4.761454, 11.088142, 11.091339], [6.381095, 0.001355, 0.004552], [7.915413, 1.587959, 1.591156], [6.333646, 0.001355, 3.17648], [7.913741, 1.585674, 4.757554], [6.325945, 0.001355, 6.342152], [7.913741, 1.585674, 7.926749], [6.333646, 0.001355, 9.507824], [7.915413, 1.587959, 11.093147], [6.333646, 3.173283, 0.004552], [7.913741, 4.754357, 1.58887], [6.332011, 3.173854, 3.177051], [7.910656, 4.75518, 4.758377], [6.325415, 3.169832, 6.342152], [7.910656, 4.75518, 7.925927], [6.332011, 3.173854, 9.507252], [7.913741, 4.754357, 11.095433], [6.325945, 6.338955, 0.004552], [7.913741, 7.923552, 1.58887], [6.325415, 6.338955, 3.173029], [7.910656, 7.92273, 4.758377], [6.327245, 6.338955, 6.342152], [7.910656, 7.92273, 7.925927], [6.325415, 6.338955, 9.511274], [7.913741, 7.923552, 11.095433], [6.333646, 9.504627, 0.004552], [7.915413, 11.089951, 1.591156], [6.332011, 9.504056, 3.177051], [7.913741, 11.092236, 4.757554], [6.325415, 9.508077, 6.342152], [7.913741, 11.092236, 7.926749], [6.332011, 9.504056, 9.507252], [7.915413, 11.089951, 11.093147], [9.534571, 0.001355, 0.004552], [11.083284, 1.577829, 1.581026], [9.499504, 0.001355, 3.168855], [11.079066, 1.588106, 4.762469], [9.496448, 0.001355, 6.342152], [11.079066, 1.588106, 7.921834], [9.499504, 0.001355, 9.515448], [11.083284, 1.577829, 11.103277], [9.499504, 3.165658, 0.004552], [11.079066, 4.759272, 1.591303], [9.506573, 3.164737, 3.167934], [11.081756, 4.753923, 4.75712], [9.494725, 3.172078, 6.342152], [11.081756, 4.753923, 7.927183], [9.506573, 3.164737, 9.516369], [11.079066, 4.759272, 11.093001], [9.496448, 6.338955, 0.004552], [11.079066, 7.918637, 1.591303], [9.494725, 6.338955, 3.175274], [11.081756, 7.923986, 4.75712], [9.498264, 6.338955, 6.342152], [11.081756, 7.923986, 7.927183], [9.494725, 6.338955, 9.509029], [11.079066, 7.918637, 11.093001], [9.499504, 9.512252, 0.004552], [11.083284, 11.10008, 1.581026], [9.506573, 9.513172, 3.167934], [11.079066, 11.089804, 4.762469], [9.494725, 9.505832, 6.342152], [11.079066, 11.089804, 7.921834], [9.506573, 9.513172, 9.516369], [11.083284, 11.10008, 11.103277]]}, "relaxed_by_dft_angstrom": {"symbols": ["O", "W", "W", "W", "W", "W", "W", "W", "W", "W", "W", "W", "W", "W", "W", "W", "W", "W", "W", "W", "W", "W", "W", "W", "W", "W", "W", "W", "W", "W", "W", "W", "W", "W", "W", "W", "W", "W", "W", "W", "W", "W", "W", "W", "W", "W", "W", "W", "W", "W", "W", "W", "W", "W", "W", "W", "W", "W", "W", "W", "W", "W", "W", "W", "W", "W", "W", "W", "W", "W", "W", "W", "W", "W", "W", "W", "W", "W", "W", "W", "W", "W", "W", "W", "W", "W", "W", "W", "W", "W", "W", "W", "W", "W", "W", "W", "W", "W", "W", "W", "W", "W", "W", "W", "W", "W", "W", "W", "W", "W", "W", "W", "W", "W", "W", "W", "W", "W", "W", "W", "W", "W", "W", "W", "W", "W", "W", "W"], "cell": [[12.6752, 0.0, 0.0], [0.0, 12.6752, 0.0], [0.0, 0.0, 12.6752]], "positions": [[1.272199, 0.001355, 0.004552], [1.524412, 1.552935, 1.556132], [-0.040477, 0.001355, 3.180823], [1.574436, 1.584888, 4.75368], [-0.009849, 0.001355, 6.342152], [1.574436, 1.584888, 7.930624], [-0.040477, 0.001355, 9.503481], [1.524412, 1.552935, 11.128171], [-0.040477, 3.177626, 0.004552], [1.574436, 4.750483, 1.588085], [-0.005336, 3.160702, 3.163899], [1.573052, 4.751874, 4.755071], [-0.01038, 3.171754, 6.342152], [1.573052, 4.751874, 7.929233], [-0.005336, 3.160702, 9.520405], [1.574436, 4.750483, 11.096219], [-0.009849, 6.338955, 0.004552], [1.574436, 7.927427, 1.588085], [-0.01038, 6.338955, 3.174951], [1.573052, 7.926036, 4.755071], [-0.004923, 6.338955, 6.342152], [1.573052, 7.926036, 7.929233], [-0.01038, 6.338955, 9.509352], [1.574436, 7.927427, 11.096219], [-0.040477, 9.500284, 0.004552], [1.524412, 11.124975, 1.556132], [-0.005336, 9.517208, 3.163899], [1.574436, 11.093022, 4.75368], [-0.01038, 9.506156, 6.342152], [1.574436, 11.093022, 7.930624], [-0.005336, 9.517208, 9.520405], [1.524412, 11.124975, 11.128171], [3.319278, 0.001355, 0.004552], [4.754655, 1.591257, 1.594454], [3.150031, 0.001355, 3.164788], [4.741276, 1.583967, 4.756868], [3.156952, 0.001355, 6.342152], [4.741276, 1.583967, 7.927436], [3.150031, 0.001355, 9.519515], [4.754655, 1.591257, 11.08985], [3.150031, 3.161592, 0.004552], [4.741276, 4.753671, 1.587164], [3.150473, 3.159529, 3.162726], [4.742004, 4.753398, 4.756595], [3.156054, 3.169891, 6.342152], [4.742004, 4.753398, 7.927708], [3.150473, 3.159529, 9.521578], [4.741276, 4.753671, 11.09714], [3.156952, 6.338955, 0.004552], [4.741276, 7.924239, 1.587164], [3.156054, 6.338955, 3.173088], [4.742004, 7.924512, 4.756595], [3.16553, 6.338955, 6.342152], [4.742004, 7.924512, 7.927708], [3.156054, 6.338955, 9.511215], [4.741276, 7.924239, 11.09714], [3.150031, 9.516318, 0.004552], [4.754655, 11.086653, 1.594454], [3.150473, 9.518381, 3.162726], [4.741276, 11.093943, 4.756868], [3.156054, 9.508019, 6.342152], [4.741276, 11.093943, 7.927436], [3.150473, 9.518381, 9.521578], [4.754655, 11.086653, 11.08985], [6.374708, 0.001355, 0.004552], [7.914945, 1.58631, 1.589507], [6.331292, 0.001355, 3.175914], [7.914783, 1.584836, 4.757259], [6.326551, 0.001355, 6.342152], [7.914783, 1.584836, 7.927044], [6.331292, 0.001355, 9.508389], [7.914945, 1.58631, 11.094796], [6.331292, 3.172717, 0.004552], [7.914783, 4.754062, 1.588033], [6.333061, 3.172756, 3.175953], [7.914044, 4.753896, 4.757093], [6.324687, 3.169477, 6.342152], [7.914044, 4.753896, 7.92721], [6.333061, 3.172756, 9.50835], [7.914783, 4.754062, 11.096271], [6.326551, 6.338955, 0.004552], [7.914783, 7.923848, 1.588033], [6.324687, 6.338955, 3.172674], [7.914044, 7.924014, 4.757093], [6.330565, 6.338955, 6.342152], [7.914044, 7.924014, 7.92721], [6.324687, 6.338955, 9.51163], [7.914783, 7.923848, 11.096271], [6.331292, 9.505193, 0.004552], [7.914945, 11.0916, 1.589507], [6.333061, 9.505154, 3.175953], [7.914783, 11.093074, 4.757259], [6.324687, 9.508433, 6.342152], [7.914783, 11.093074, 7.927044], [6.333061, 9.505154, 9.50835], [7.914945, 11.0916, 11.094796], [9.543431, 0.001355, 0.004552], [11.091539, 1.579541, 1.582738], [9.498842, 0.001355, 3.170572], [11.079899, 1.587349, 4.763885], [9.494577, 0.001355, 6.342152], [11.079899, 1.587349, 7.920418], [9.498842, 0.001355, 9.513731], [11.091539, 1.579541, 11.101566], [9.498842, 3.167375, 0.004552], [11.079899, 4.760688, 1.590546], [9.507794, 3.164666, 3.167863], [11.082547, 4.753741, 4.756938], [9.493251, 3.172767, 6.342152], [11.082547, 4.753741, 7.927365], [9.507794, 3.164666, 9.516441], [11.079899, 4.760688, 11.093758], [9.494577, 6.338955, 0.004552], [11.079899, 7.917221, 1.590546], [9.493251, 6.338955, 3.175963], [11.082547, 7.924169, 4.756938], [9.503372, 6.338955, 6.342152], [11.082547, 7.924169, 7.927365], [9.493251, 6.338955, 9.50834], [11.079899, 7.917221, 11.093758], [9.498842, 9.510535, 0.004552], [11.091539, 11.098369, 1.582738], [9.507794, 9.513244, 3.167863], [11.079899, 11.090561, 4.763885], [9.493251, 9.505143, 6.342152], [11.079899, 11.090561, 7.920418], [9.507794, 9.513244, 9.516441], [11.091539, 11.098369, 11.101566]]}}, {"cell": "clean Σ3(111) tilt boundary", "k_mesh": [5, 5, 2], "energy_eV": -998118.0298213629, "stress_GPa": [[3.2011, 0.0045, -0.0], [0.0045, 3.2063, 0.0], [-0.0, 0.0, 0.6049]], "total_site_moment_bohr_magnetons": 0.0, "start_made_by": "relaxation in the learned potential PET-OMat", "start_angstrom": {"symbols": ["W", "W", "W", "W", "W", "W", "W", "W", "W", "W", "W", "W", "W", "W", "W", "W", "W", "W", "W", "W", "W", "W", "W", "W", "W", "W", "W", "W", "W", "W", "W", "W", "W", "W", "W", "W", "W", "W", "W", "W", "W", "W", "W", "W", "W", "W", "W", "W", "W", "W", "W", "W", "W", "W", "W", "W", "W", "W", "W", "W", "W", "W", "W", "W", "W", "W", "W", "W", "W", "W", "W", "W", "W", "W", "W", "W", "W", "W", "W", "W", "W", "W", "W", "W", "W", "W", "W", "W", "W", "W", "W", "W", "W", "W", "W", "W"], "cell": [[8.96272, -0.0, -0.0], [4.48136, 7.761943, -0.0], [-2.24068, 1.293657, 22.683283]], "positions": [[3.373783, 1.951391, 17.48035], [5.614534, 3.245007, 18.725477], [7.855053, 4.538757, 19.48855], [3.374066, 1.951228, 20.377689], [5.614447, 3.245057, 21.345914], [7.854928, 4.538829, 22.229298], [1.132801, 0.657908, 0.478503], [3.373283, 1.95168, 1.361887], [5.613664, 3.245509, 2.330112], [1.132676, 0.65798, 3.219251], [3.373195, 1.95173, 3.982324], [5.613946, 3.245346, 5.227451], [5.614208, 3.245195, 16.236951], [3.373164, 4.539063, 15.473301], [3.37325, 1.951699, 14.583852], [5.613972, 3.245331, 13.614098], [3.37338, 4.538938, 12.741907], [3.373524, 1.95154, 11.819066], [5.614205, 3.245197, 10.888735], [1.132989, 0.657799, 9.965894], [3.373757, 1.951406, 9.093703], [5.614479, 3.245039, 8.123949], [1.133206, 0.657674, 7.2345], [3.373521, 1.951542, 6.47085], [5.614463, 5.832362, 17.48035], [7.855214, 7.125979, 18.725477], [10.095733, 8.419729, 19.48855], [5.614745, 5.832199, 20.377689], [7.855127, 7.126029, 21.345914], [10.095608, 8.419801, 22.229298], [3.373481, 4.538879, 0.478503], [5.613963, 5.832651, 1.361887], [7.854344, 7.126481, 2.330112], [3.373356, 4.538952, 3.219251], [5.613875, 5.832702, 3.982324], [7.854626, 7.126318, 5.227451], [7.854888, 7.126167, 16.236951], [5.613844, 8.420034, 15.473301], [5.61393, 5.83267, 14.583852], [7.854652, 7.126303, 13.614098], [5.61406, 8.419909, 12.741907], [5.614204, 5.832512, 11.819066], [7.854885, 7.126169, 10.888735], [3.373669, 4.538771, 9.965894], [5.614437, 5.832377, 9.093703], [7.855159, 7.12601, 8.123949], [3.373886, 4.538646, 7.2345], [5.614201, 5.832514, 6.47085], [-1.107577, 1.951391, 17.48035], [1.133174, 3.245007, 18.725477], [3.373693, 4.538757, 19.48855], [-1.107294, 1.951228, 20.377689], [1.133087, 3.245057, 21.345914], [3.373568, 4.538829, 22.229298], [5.614161, 0.657908, 0.478503], [7.854642, 1.95168, 1.361887], [10.095024, 3.245509, 2.330112], [5.614036, 0.65798, 3.219251], [7.854555, 1.95173, 3.982324], [10.095306, 3.245346, 5.227451], [1.132848, 3.245195, 16.236951], [7.854524, 4.539063, 15.473301], [7.85461, 1.951699, 14.583852], [1.132612, 3.245331, 13.614098], [7.85474, 4.538938, 12.741907], [7.854884, 1.95154, 11.819066], [1.132845, 3.245197, 10.888735], [5.614349, 0.657799, 9.965894], [7.855117, 1.951406, 9.093703], [1.133119, 3.245039, 8.123949], [5.614566, 0.657674, 7.2345], [7.854881, 1.951542, 6.47085], [1.133103, 5.832362, 17.48035], [3.373854, 7.125979, 18.725477], [5.614373, 8.419729, 19.48855], [1.133386, 5.832199, 20.377689], [3.373767, 7.126029, 21.345914], [5.614248, 8.419801, 22.229298], [7.854841, 4.538879, 0.478503], [10.095322, 5.832651, 1.361887], [12.335704, 7.126481, 2.330112], [7.854716, 4.538952, 3.219251], [10.095235, 5.832702, 3.982324], [12.335986, 7.126318, 5.227451], [3.373528, 7.126167, 16.236951], [10.095204, 8.420034, 15.473301], [10.09529, 5.83267, 14.583852], [3.373292, 7.126303, 13.614098], [10.09542, 8.419909, 12.741907], [10.095564, 5.832512, 11.819066], [3.373525, 7.126169, 10.888735], [7.855029, 4.538771, 9.965894], [10.095797, 5.832377, 9.093703], [3.373799, 7.12601, 8.123949], [7.855245, 4.538646, 7.2345], [10.095561, 5.832514, 6.47085]]}, "relaxed_by_dft_angstrom": {"symbols": ["W", "W", "W", "W", "W", "W", "W", "W", "W", "W", "W", "W", "W", "W", "W", "W", "W", "W", "W", "W", "W", "W", "W", "W", "W", "W", "W", "W", "W", "W", "W", "W", "W", "W", "W", "W", "W", "W", "W", "W", "W", "W", "W", "W", "W", "W", "W", "W", "W", "W", "W", "W", "W", "W", "W", "W", "W", "W", "W", "W", "W", "W", "W", "W", "W", "W", "W", "W", "W", "W", "W", "W", "W", "W", "W", "W", "W", "W", "W", "W", "W", "W", "W", "W", "W", "W", "W", "W", "W", "W", "W", "W", "W", "W", "W", "W"], "cell": [[8.96272, 0.0, 0.0], [4.48136, 7.761943, 0.0], [-2.24068, 1.293657, 22.683283]], "positions": [[3.37345, 1.951583, 17.48807], [5.614173, 3.245215, 18.728719], [7.8549, 4.538845, 19.471028], [3.373553, 1.951524, 20.388191], [5.614162, 3.245222, 21.335154], [7.854886, 4.538853, 22.244527], [1.132843, 0.657884, 0.463274], [3.373567, 1.951516, 1.372647], [5.614177, 3.245213, 2.31961], [1.132829, 0.657892, 3.236773], [3.373556, 1.951522, 3.979082], [5.61428, 3.245154, 5.219731], [5.614155, 3.245226, 16.237531], [3.373458, 4.538893, 15.479676], [3.373469, 1.951572, 14.577424], [5.614112, 3.245251, 13.626086], [3.373487, 4.538876, 12.730171], [3.373558, 1.951521, 11.828872], [5.614171, 3.245217, 10.878929], [1.132883, 0.657861, 9.97763], [3.373617, 1.951486, 9.081715], [5.614261, 3.245165, 8.130377], [1.132911, 0.657844, 7.228125], [3.373575, 1.951511, 6.47027], [5.61413, 5.832555, 17.48807], [7.854853, 7.126187, 18.728719], [10.09558, 8.419817, 19.471028], [5.614233, 5.832495, 20.388191], [7.854842, 7.126193, 21.335154], [10.095566, 8.419825, 22.244527], [3.373523, 4.538855, 0.463274], [5.614247, 5.832487, 1.372647], [7.854857, 7.126185, 2.31961], [3.373509, 4.538863, 3.236773], [5.614236, 5.832494, 3.979082], [7.85496, 7.126125, 5.219731], [7.854835, 7.126198, 16.237531], [5.614138, 8.419864, 15.479676], [5.614149, 5.832544, 14.577424], [7.854792, 7.126222, 13.626086], [5.614167, 8.419848, 12.730171], [5.614238, 5.832492, 11.828872], [7.854851, 7.126188, 10.878929], [3.373563, 4.538832, 9.97763], [5.614297, 5.832458, 9.081715], [7.854941, 7.126136, 8.130377], [3.373591, 4.538816, 7.228125], [5.614255, 5.832483, 6.47027], [-1.10791, 1.951583, 17.48807], [1.132813, 3.245215, 18.728719], [3.37354, 4.538845, 19.471028], [-1.107807, 1.951524, 20.388191], [1.132802, 3.245222, 21.335154], [3.373526, 4.538853, 22.244527], [5.614203, 0.657884, 0.463274], [7.854927, 1.951516, 1.372647], [10.095537, 3.245213, 2.31961], [5.614189, 0.657892, 3.236773], [7.854916, 1.951522, 3.979082], [10.09564, 3.245154, 5.219731], [1.132795, 3.245226, 16.237531], [7.854818, 4.538893, 15.479676], [7.854829, 1.951572, 14.577424], [1.132752, 3.245251, 13.626086], [7.854847, 4.538876, 12.730171], [7.854918, 1.951521, 11.828872], [1.132811, 3.245217, 10.878929], [5.614243, 0.657861, 9.97763], [7.854977, 1.951486, 9.081715], [1.132901, 3.245165, 8.130377], [5.614271, 0.657844, 7.228125], [7.854935, 1.951511, 6.47027], [1.13277, 5.832555, 17.48807], [3.373493, 7.126187, 18.728719], [5.61422, 8.419817, 19.471028], [1.132873, 5.832495, 20.388191], [3.373482, 7.126193, 21.335154], [5.614206, 8.419825, 22.244527], [7.854883, 4.538855, 0.463274], [10.095607, 5.832487, 1.372647], [12.336217, 7.126185, 2.31961], [7.854869, 4.538863, 3.236773], [10.095596, 5.832494, 3.979082], [12.33632, 7.126125, 5.219731], [3.373475, 7.126198, 16.237531], [10.095498, 8.419864, 15.479676], [10.095509, 5.832544, 14.577424], [3.373432, 7.126222, 13.626086], [10.095527, 8.419848, 12.730171], [10.095598, 5.832492, 11.828872], [3.373491, 7.126188, 10.878929], [7.854923, 4.538832, 9.97763], [10.095657, 5.832458, 9.081715], [3.373581, 7.126136, 8.130377], [7.854951, 4.538816, 7.228125], [10.095615, 5.832483, 6.47027]]}}, {"cell": "Σ3(111) tilt boundary with one O", "site": "interstitial, 6 neighbours at 2.14–2.30 Å and the next at 3.43", "energy_from_the_grain_eV": -3.257, "k_mesh": [5, 5, 2], "energy_eV": -998686.5513017144, "stress_GPa": [[2.5115, 0.153, -0.024], [0.153, 2.6797, 0.0002], [-0.024, 0.0002, 0.1303]], "total_site_moment_bohr_magnetons": 0.0, "start_made_by": "relaxation in the learned potential PET-MAD", "start_angstrom": {"symbols": ["W", "W", "W", "W", "W", "W", "W", "W", "W", "W", "W", "W", "W", "W", "W", "W", "W", "W", "W", "W", "W", "W", "W", "W", "W", "W", "W", "W", "W", "W", "W", "W", "W", "W", "W", "W", "W", "W", "W", "W", "W", "W", "W", "W", "W", "W", "W", "W", "W", "W", "W", "W", "W", "W", "W", "W", "W", "W", "W", "W", "W", "W", "W", "W", "W", "W", "W", "W", "W", "W", "W", "W", "W", "W", "W", "W", "W", "W", "W", "W", "W", "W", "W", "W", "W", "W", "W", "W", "W", "W", "W", "W", "W", "W", "W", "W", "O"], "cell": [[8.96272, 0.0, 0.0], [4.48136, 7.761943, 0.0], [-2.24068, 1.293657, 22.683283]], "positions": [[3.375, 1.956417, 17.493045], [5.631018, 3.252293, 18.730428], [7.869095, 4.54497, 19.473032], [3.389948, 1.959343, 20.387616], [5.629068, 3.252087, 21.336113], [7.869696, 4.546953, 22.245104], [1.146474, 0.664397, 0.462025], [3.389541, 1.965497, 1.370206], [5.632201, 3.25604, 2.310938], [1.155893, 0.662636, 3.230485], [3.410459, 1.916317, 3.978307], [5.61651, 3.247788, 5.226685], [5.60223, 3.248549, 16.240884], [3.363821, 4.542996, 15.487152], [3.362861, 1.955355, 14.584724], [5.601955, 3.2469, 13.633811], [3.362203, 4.540467, 12.737703], [3.362478, 1.952851, 11.838825], [5.603405, 3.24591, 10.889736], [1.121531, 0.657209, 9.989206], [3.365106, 1.957927, 9.093296], [5.607417, 3.246663, 8.148388], [1.132457, 0.654686, 7.246279], [3.384537, 1.908272, 6.476345], [5.615336, 5.836963, 17.492999], [7.871768, 7.133203, 18.729164], [10.109984, 8.426203, 19.473673], [5.630327, 5.840188, 20.388354], [7.868267, 7.133406, 21.331157], [10.109767, 8.426192, 22.247323], [3.387225, 4.546313, 0.460549], [5.622308, 5.833908, 1.373077], [7.862277, 7.134801, 2.296753], [3.408068, 4.532778, 3.262774], [5.648018, 5.843825, 3.983086], [7.857579, 7.12037, 5.227729], [7.842581, 7.12959, 16.24026], [5.604286, 8.424009, 15.486596], [5.603306, 5.835908, 14.584414], [7.842179, 7.128002, 13.634696], [5.602726, 8.421337, 12.737833], [5.60279, 5.8333, 11.838118], [7.842457, 7.126927, 10.891539], [3.36253, 4.538698, 9.990247], [5.598412, 5.826287, 9.091204], [7.839286, 7.126016, 8.163288], [3.386339, 4.52457, 7.207335], [5.627273, 5.836325, 6.47331], [-1.106695, 1.956153, 17.493686], [1.148612, 3.253232, 18.729801], [3.387672, 4.545324, 19.472805], [-1.091685, 1.959072, 20.390563], [1.146845, 3.252239, 21.335034], [3.38858, 4.54628, 22.243189], [5.630546, 0.666407, 0.461209], [7.872088, 1.958862, 1.372211], [10.113298, 3.250946, 2.314163], [5.626805, 0.664004, 3.224126], [7.877495, 1.957214, 3.98173], [10.115897, 3.181088, 5.226869], [1.12099, 3.2481, 16.240462], [7.845155, 4.542729, 15.48726], [7.844519, 1.954967, 14.58451], [1.120735, 3.246508, 13.633672], [7.843447, 4.540282, 12.739648], [7.844388, 1.95264, 11.838101], [1.122169, 3.246412, 10.88772], [5.605779, 0.65885, 9.98975], [7.846915, 1.951064, 9.092358], [1.126036, 3.243046, 8.145251], [5.603791, 0.654415, 7.250649], [7.852184, 1.94798, 6.474648], [1.134274, 5.837165, 17.494062], [3.388828, 7.133542, 18.730097], [5.62784, 8.426356, 19.471216], [1.14891, 5.840205, 20.390876], [3.387134, 7.132874, 21.335806], [5.627321, 8.42738, 22.241394], [7.869215, 4.545899, 0.46372], [10.109223, 5.840456, 1.361734], [12.353143, 7.13095, 2.323577], [7.871316, 4.553379, 3.234452], [10.05854, 5.880671, 3.951948], [12.366627, 7.208173, 5.226452], [3.362024, 7.129473, 16.240439], [10.086121, 8.424078, 15.48725], [10.085257, 5.835834, 14.585436], [3.361652, 7.127806, 13.633268], [10.084456, 8.42157, 12.740253], [10.083887, 5.833853, 11.842704], [3.362183, 7.125397, 10.885849], [7.844807, 4.538322, 9.987338], [10.08551, 5.832754, 9.101827], [3.365968, 7.12154, 8.137159], [7.850737, 4.545269, 7.241226], [10.038889, 5.871472, 6.504113], [2.446716, 4.861242, 5.225378]]}, "relaxed_by_dft_angstrom": {"symbols": ["W", "W", "W", "W", "W", "W", "W", "W", "W", "W", "W", "W", "W", "W", "W", "W", "W", "W", "W", "W", "W", "W", "W", "W", "W", "W", "W", "W", "W", "W", "W", "W", "W", "W", "W", "W", "W", "W", "W", "W", "W", "W", "W", "W", "W", "W", "W", "W", "W", "W", "W", "W", "W", "W", "W", "W", "W", "W", "W", "W", "W", "W", "W", "W", "W", "W", "W", "W", "W", "W", "W", "W", "W", "W", "W", "W", "W", "W", "W", "W", "W", "W", "W", "W", "W", "W", "W", "W", "W", "W", "W", "W", "W", "W", "W", "W", "O"], "cell": [[8.96272, 0.0, 0.0], [4.48136, 7.761943, 0.0], [-2.24068, 1.293657, 22.683283]], "positions": [[3.373791, 1.955756, 17.491366], [5.61765, 3.247748, 18.731734], [7.859784, 4.540802, 19.475276], [3.377824, 1.951808, 20.386863], [5.619773, 3.246263, 21.338862], [7.860804, 4.539549, 22.242045], [1.136324, 0.660011, 0.464708], [3.382362, 1.963588, 1.370954], [5.620051, 3.245906, 2.315803], [1.143196, 0.655867, 3.222683], [3.396845, 1.92139, 3.981165], [5.60431, 3.253651, 5.225728], [5.609237, 3.249222, 16.243075], [3.368145, 4.543165, 15.490133], [3.367646, 1.957009, 14.586444], [5.608466, 3.249678, 13.633681], [3.367864, 4.543331, 12.739457], [3.369479, 1.954834, 11.83552], [5.612115, 3.247788, 10.891495], [1.127419, 0.662482, 9.986504], [3.373142, 1.965228, 9.092573], [5.611085, 3.24888, 8.145681], [1.135385, 0.658561, 7.246115], [3.390495, 1.923393, 6.479217], [5.613151, 5.83443, 17.491387], [7.860583, 7.127338, 18.726774], [10.100156, 8.4213, 19.475175], [5.62006, 5.835507, 20.386892], [7.857437, 7.129061, 21.333427], [10.101635, 8.420789, 22.242202], [3.379731, 4.539456, 0.461402], [5.611628, 5.824827, 1.371187], [7.853652, 7.130805, 2.300198], [3.40129, 4.525894, 3.258999], [5.654506, 5.832855, 3.981168], [7.844836, 7.135108, 5.225513], [7.847983, 7.131328, 16.239105], [5.608231, 8.424444, 15.487905], [5.607507, 5.836554, 14.58641], [7.84898, 7.130752, 13.632688], [5.609577, 8.423718, 12.740381], [5.610384, 5.836235, 11.835482], [7.849647, 7.130475, 10.889994], [3.370458, 4.542041, 9.989074], [5.603493, 5.828394, 9.092285], [7.845456, 7.133297, 8.159433], [3.39761, 4.526454, 7.210779], [5.648578, 5.835353, 6.478957], [-1.108641, 1.954863, 17.488829], [1.138332, 3.249017, 18.730782], [3.378038, 4.540672, 19.476203], [-1.102673, 1.953085, 20.38608], [1.137833, 3.245498, 21.337744], [3.379881, 4.53955, 22.240584], [5.621299, 0.658423, 0.46396], [7.85936, 1.953067, 1.374078], [10.101803, 3.248128, 2.320889], [5.620051, 0.655024, 3.234945], [7.877392, 1.942434, 3.990606], [10.11024, 3.204332, 5.221283], [1.126278, 3.2491, 16.243597], [7.849873, 4.543837, 15.486451], [7.848972, 1.956103, 14.585998], [1.128066, 3.248609, 13.632735], [7.850264, 4.54332, 12.741374], [7.851158, 1.954944, 11.836192], [1.129045, 3.24915, 10.890147], [5.612011, 0.660763, 9.986989], [7.852793, 1.954404, 9.091295], [1.131188, 3.249461, 8.138137], [5.611945, 0.655265, 7.238912], [7.865232, 1.947501, 6.474193], [1.12963, 5.837208, 17.490804], [3.37684, 7.126212, 18.730846], [5.617789, 8.422187, 19.469351], [1.136568, 5.834929, 20.388308], [3.379449, 7.128193, 21.337799], [5.618082, 8.421901, 22.241343], [7.86159, 4.538861, 0.463947], [10.107526, 5.829706, 1.367899], [12.340353, 7.125044, 2.321619], [7.863924, 4.541103, 3.235554], [10.028436, 5.875235, 3.953509], [12.380693, 7.142142, 5.222166], [3.367903, 7.131673, 16.24364], [10.089793, 8.423436, 15.486446], [10.090606, 5.836503, 14.58729], [3.369188, 7.130382, 13.632742], [10.090447, 8.423421, 12.741411], [10.089154, 5.837461, 11.83967], [3.369357, 7.129465, 10.890115], [7.852547, 4.541561, 9.986854], [10.099807, 5.831677, 9.095327], [3.370701, 7.127888, 8.138046], [7.857966, 4.544891, 7.23814], [10.023822, 5.876601, 6.506578], [2.554465, 5.008561, 5.227489]]}}, {"cell": "Σ3(111) tilt boundary with one O", "site": "interstitial, with like sites only 2.86 Å apart, 6 neighbours at 2.13–2.25 Å and the next at 3.38", "energy_from_the_grain_eV": -2.714, "k_mesh": [5, 5, 2], "energy_eV": -998686.009471693, "stress_GPa": [[2.2599, -0.21, 0.057], [-0.21, 2.514, 0.0447], [0.057, 0.0447, 0.2401]], "total_site_moment_bohr_magnetons": 0.0, "start_made_by": "relaxation in the learned potential PET-MAD", "start_angstrom": {"symbols": ["W", "W", "W", "W", "W", "W", "W", "W", "W", "W", "W", "W", "W", "W", "W", "W", "W", "W", "W", "W", "W", "W", "W", "W", "W", "W", "W", "W", "W", "W", "W", "W", "W", "W", "W", "W", "W", "W", "W", "W", "W", "W", "W", "W", "W", "W", "W", "W", "W", "W", "W", "W", "W", "W", "W", "W", "W", "W", "W", "W", "W", "W", "W", "W", "W", "W", "W", "W", "W", "W", "W", "W", "W", "W", "W", "W", "W", "W", "W", "W", "W", "W", "W", "W", "W", "W", "W", "W", "W", "W", "W", "W", "W", "W", "W", "W", "O"], "cell": [[8.96272, 0.0, 0.0], [4.48136, 7.761943, 0.0], [-2.24068, 1.293657, 22.683283]], "positions": [[3.38387, 1.952312, 17.472771], [5.648914, 3.249954, 18.711073], [7.880494, 4.542095, 19.463395], [3.401688, 1.956797, 20.366079], [5.64042, 3.249548, 21.313792], [7.872415, 4.538665, 22.239074], [1.128677, 0.648089, 0.484392], [3.466843, 1.997685, 1.271395], [5.623807, 3.245287, 2.267], [1.099613, 0.633842, 4.463199], [3.429299, 1.975268, 3.904821], [5.611527, 3.238471, 5.176843], [5.607318, 3.245297, 16.221444], [3.370921, 4.539395, 15.466904], [3.369459, 1.950417, 14.564522], [5.608422, 3.24301, 13.614271], [3.369593, 4.536196, 12.717696], [3.371802, 1.950574, 11.817921], [5.609064, 3.242, 10.863675], [1.128472, 0.654461, 9.993067], [3.366758, 1.946432, 9.062941], [5.609756, 3.241146, 8.09862], [1.130537, 0.655122, 7.259462], [3.350547, 1.93627, 6.409021], [5.626247, 5.8364, 17.475151], [7.880178, 7.132371, 18.716181], [10.122031, 8.427054, 19.459791], [5.642425, 5.84076, 20.370597], [7.874504, 7.13046, 21.326219], [10.126083, 8.431169, 22.234518], [3.383202, 4.546623, 0.429843], [5.610001, 5.806035, 1.334461], [7.80857, 7.125009, 2.363911], [3.363561, 4.540686, 3.205161], [5.60154, 5.755578, 3.912457], [7.880593, 7.090601, 5.273266], [7.849875, 7.12587, 16.22498], [5.610869, 8.420057, 15.468364], [5.610652, 5.832707, 14.565073], [7.849051, 7.124253, 13.615298], [5.609388, 8.417571, 12.717259], [5.609372, 5.826564, 11.818934], [7.85074, 7.122583, 10.871809], [3.373377, 4.53263, 9.965914], [5.60853, 5.832008, 9.063931], [7.860215, 7.119653, 8.144209], [3.381474, 4.526263, 7.216979], [5.61056, 5.858902, 6.423855], [-1.09678, 1.95461, 17.477011], [1.156124, 3.250254, 18.704589], [3.400936, 4.5464, 19.445968], [-1.080188, 1.959674, 20.391238], [1.161871, 3.254999, 21.303244], [3.409174, 4.552282, 22.195005], [5.630609, 0.653627, 0.430268], [7.834935, 1.952363, 1.335974], [10.076935, 3.194948, 2.362076], [5.616307, 0.639425, 3.205976], [7.785813, 1.972242, 3.913759], [10.081121, 3.277688, 5.271653], [1.12875, 3.245151, 16.217642], [7.851354, 4.538974, 15.46829], [7.850789, 1.950994, 14.564078], [1.127081, 3.242781, 13.613078], [7.848896, 4.536241, 12.718413], [7.84696, 1.950556, 11.818667], [1.127991, 3.24273, 10.871223], [5.609546, 0.659609, 9.965897], [7.85219, 1.945452, 9.063984], [1.131372, 3.249834, 8.143233], [5.609036, 0.667806, 7.216398], [7.877386, 1.931844, 6.424228], [1.141442, 5.836453, 17.473006], [3.402163, 7.141256, 18.711005], [5.636782, 8.428143, 19.463278], [1.158381, 5.842577, 20.36616], [3.396251, 7.135573, 21.31333], [5.628614, 8.424298, 22.238917], [7.881963, 4.548728, 0.440373], [10.108426, 5.833422, 1.351888], [12.366128, 7.137323, 2.331737], [7.872443, 4.545339, 3.200255], [10.09163, 5.822921, 3.948567], [12.294948, 7.098764, 5.244065], [3.368248, 7.124009, 16.221299], [10.093273, 8.420783, 15.468376], [10.090939, 5.832609, 14.565603], [3.367857, 7.124125, 13.614275], [10.09063, 8.418706, 12.718201], [10.090636, 5.83018, 11.820836], [3.367667, 7.12245, 10.871479], [7.845992, 4.532769, 9.966848], [10.090162, 5.828226, 9.079961], [3.359317, 7.116057, 8.141953], [7.834911, 4.525013, 7.222174], [10.084578, 5.825903, 6.457792], [1.944358, 1.1303, 2.509943]]}, "relaxed_by_dft_angstrom": {"symbols": ["W", "W", "W", "W", "W", "W", "W", "W", "W", "W", "W", "W", "W", "W", "W", "W", "W", "W", "W", "W", "W", "W", "W", "W", "W", "W", "W", "W", "W", "W", "W", "W", "W", "W", "W", "W", "W", "W", "W", "W", "W", "W", "W", "W", "W", "W", "W", "W", "W", "W", "W", "W", "W", "W", "W", "W", "W", "W", "W", "W", "W", "W", "W", "W", "W", "W", "W", "W", "W", "W", "W", "W", "W", "W", "W", "W", "W", "W", "W", "W", "W", "W", "W", "W", "W", "W", "W", "W", "W", "W", "W", "W", "W", "W", "W", "W", "O"], "cell": [[8.96272, 0.0, 0.0], [4.48136, 7.761943, 0.0], [-2.24068, 1.293657, 22.683283]], "positions": [[3.382382, 1.954947, 17.470803], [5.633543, 3.248359, 18.706966], [7.870793, 4.542507, 19.459687], [3.391896, 1.953156, 20.360929], [5.635533, 3.246778, 21.318856], [7.868593, 4.54126, 22.23246], [1.127045, 0.649343, 0.485352], [3.466469, 1.999819, 1.278207], [5.628596, 3.248691, 2.278142], [1.106361, 0.638954, 4.483864], [3.439064, 1.985048, 3.908732], [5.601347, 3.234422, 5.214964], [5.61405, 3.2431, 16.219674], [3.37384, 4.537074, 15.468443], [3.37322, 1.948904, 14.569347], [5.6124, 3.242891, 13.611086], [3.372359, 4.536784, 12.720767], [3.374399, 1.950052, 11.812853], [5.611024, 3.242173, 10.868524], [1.130719, 0.655267, 9.980706], [3.363958, 1.944588, 9.063194], [5.606966, 3.239509, 8.122267], [1.12122, 0.649152, 7.225862], [3.374, 1.949563, 6.407331], [5.622905, 5.833434, 17.469904], [7.873584, 7.132591, 18.713817], [10.113205, 8.424899, 19.460216], [5.634969, 5.838676, 20.359992], [7.869072, 7.129281, 21.3246], [10.117515, 8.427324, 22.228932], [3.37712, 4.545639, 0.441836], [5.610288, 5.812629, 1.335239], [7.825834, 7.126659, 2.348302], [3.368636, 4.54841, 3.207464], [5.609019, 5.764484, 3.913443], [7.866177, 7.094008, 5.253751], [7.854314, 7.123087, 16.225054], [5.612998, 8.418577, 15.474093], [5.612259, 5.830498, 14.57016], [7.852569, 7.124612, 13.615511], [5.612146, 8.417053, 12.720936], [5.612464, 5.826763, 11.814047], [7.852302, 7.123581, 10.874068], [3.372104, 4.534625, 9.964627], [5.61118, 5.835781, 9.064844], [7.853125, 7.122851, 8.130835], [3.377748, 4.529754, 7.224778], [5.611034, 5.822031, 6.427272], [-1.09761, 1.955107, 17.477229], [1.147197, 3.247582, 18.700006], [3.391833, 4.544304, 19.454857], [-1.090014, 1.95681, 20.377936], [1.148451, 3.249201, 21.312087], [3.402677, 4.550564, 22.199183], [5.626248, 0.649944, 0.441831], [7.839859, 1.950263, 1.33497], [10.085793, 3.211816, 2.348678], [5.623718, 0.641598, 3.20745], [7.796641, 1.974507, 3.913085], [10.076053, 3.266302, 5.253689], [1.134798, 3.246514, 16.21607], [7.853995, 4.536452, 15.467787], [7.853614, 1.949431, 14.571563], [1.131695, 3.242321, 13.610961], [7.851555, 4.536044, 12.721391], [7.849363, 1.950457, 11.813771], [1.130645, 3.242326, 10.873864], [5.611123, 0.656621, 9.964163], [7.857863, 1.9448, 9.065142], [1.130774, 3.24314, 8.130454], [5.610134, 0.663361, 7.225628], [7.846132, 1.951009, 6.426628], [1.142434, 5.833337, 17.471106], [3.391031, 7.134139, 18.708668], [5.629807, 8.424116, 19.460749], [1.147674, 5.839563, 20.360742], [3.389971, 7.136207, 21.319321], [5.627522, 8.42269, 22.232298], [7.879087, 4.547463, 0.443947], [10.107914, 5.834929, 1.359969], [12.373995, 7.143032, 2.33716], [7.876322, 4.546546, 3.199775], [10.0903, 5.824452, 3.96614], [12.314111, 7.110542, 5.237356], [3.371671, 7.124374, 16.222514], [10.095306, 8.418999, 15.469662], [10.094144, 5.83195, 14.56861], [3.372528, 7.124306, 13.612673], [10.094318, 8.418041, 12.721404], [10.092295, 5.829988, 11.818579], [3.371474, 7.123448, 10.873615], [7.850014, 4.534386, 9.962581], [10.091727, 5.828621, 9.081838], [3.365536, 7.119731, 8.128711], [7.840774, 4.528796, 7.226716], [10.095406, 5.831047, 6.472216], [1.948962, 1.12578, 2.487236]]}}, {"cell": "Σ3(111) tilt boundary with one O", "site": "interstitial, 5 neighbours at 1.97–2.21 Å and the next at 3.34", "energy_from_the_grain_eV": -2.425, "k_mesh": [5, 5, 2], "energy_eV": -998685.7034868358, "stress_GPa": [[1.5541, 0.4291, -0.2893], [0.4291, 2.0496, 0.167], [-0.2893, 0.167, -0.6744]], "total_site_moment_bohr_magnetons": 0.0, "start_made_by": "relaxation in the learned potential PET-MAD", "start_angstrom": {"symbols": ["W", "W", "W", "W", "W", "W", "W", "W", "W", "W", "W", "W", "W", "W", "W", "W", "W", "W", "W", "W", "W", "W", "W", "W", "W", "W", "W", "W", "W", "W", "W", "W", "W", "W", "W", "W", "W", "W", "W", "W", "W", "W", "W", "W", "W", "W", "W", "W", "W", "W", "W", "W", "W", "W", "W", "W", "W", "W", "W", "W", "W", "W", "W", "W", "W", "W", "W", "W", "W", "W", "W", "W", "W", "W", "W", "W", "W", "W", "W", "W", "W", "W", "W", "W", "W", "W", "W", "W", "W", "W", "W", "W", "W", "W", "W", "W", "O"], "cell": [[8.96272, 0.0, 0.0], [4.48136, 7.761943, 0.0], [-2.24068, 1.293657, 22.683283]], "positions": [[3.363068, 1.967731, 17.488383], [5.472849, 3.33677, 18.712029], [7.720105, 4.625184, 19.449906], [3.226051, 2.04787, 20.371175], [5.467476, 3.339873, 21.318067], [7.699249, 4.632664, 22.218233], [0.989608, 0.750543, 0.452026], [3.219787, 2.041308, 1.341687], [5.504935, 3.318245, 2.268029], [1.02979, 0.727343, 3.269763], [3.289531, 2.082713, 3.970289], [5.743242, 3.18066, 5.430222], [5.733471, 3.186301, 16.239834], [3.486775, 4.483431, 15.492525], [3.50028, 1.888225, 14.590166], [5.74131, 3.181774, 13.636406], [3.502814, 4.474171, 12.744991], [3.505241, 1.885826, 11.84587], [5.748998, 3.177336, 10.900414], [1.270179, 0.588555, 9.999617], [3.508963, 1.877533, 9.105871], [5.763137, 3.169173, 8.189398], [1.264066, 0.592082, 7.252657], [3.507789, 1.863493, 6.476113], [5.603582, 5.848415, 17.488383], [7.709555, 7.220037, 18.71173], [9.962038, 8.508326, 19.449906], [5.465671, 5.927005, 20.371175], [7.699767, 7.225688, 21.315278], [9.945133, 8.522647, 22.218233], [3.205276, 4.645955, 0.409371], [5.468222, 5.935711, 1.341687], [7.693001, 7.229595, 2.331166], [3.058768, 4.730541, 3.052241], [5.467237, 5.854609, 3.970289], [7.839257, 7.145153, 5.219169], [7.974147, 7.067275, 16.240782], [5.727174, 8.364565, 15.493663], [5.741042, 5.769338, 14.590166], [7.98188, 7.062809, 13.636877], [5.743778, 8.354979, 12.745016], [5.7456, 5.766241, 11.84587], [7.989093, 7.058645, 10.897712], [3.508872, 4.470673, 9.993345], [5.754642, 5.767164, 9.105871], [7.99871, 7.053093, 8.1503], [3.511092, 4.469392, 7.27375], [5.766215, 5.775201, 6.476113], [-1.117822, 1.967268, 17.488746], [0.990384, 3.335053, 18.712565], [3.241093, 4.625275, 19.447848], [-1.253573, 2.045644, 20.372536], [0.985408, 3.340516, 21.316683], [3.226918, 4.633459, 22.217094], [5.463478, 0.757722, 0.449718], [7.721838, 2.038317, 1.363899], [9.927492, 3.336905, 2.290944], [5.502687, 0.7327, 3.239032], [7.757134, 2.017939, 3.990472], [10.115638, 3.265635, 5.236513], [1.252051, 3.186816, 16.241022], [7.967944, 4.483481, 15.493147], [7.981882, 1.88818, 14.590239], [1.259764, 3.182134, 13.636918], [7.985076, 4.474198, 12.744699], [7.987526, 1.884921, 11.846127], [1.2675, 3.178265, 10.896277], [5.750208, 0.585084, 9.997187], [7.996513, 1.879732, 9.105853], [1.27495, 3.173168, 8.150912], [5.744787, 0.583739, 7.256285], [8.016262, 1.868331, 6.479872], [1.122474, 5.848461, 17.487536], [3.233103, 7.219557, 18.712565], [5.480281, 8.507108, 19.454517], [0.983373, 5.928771, 20.359239], [3.225885, 7.221136, 21.316683], [5.461197, 8.518126, 22.227292], [7.701686, 4.634411, 0.449718], [9.898989, 5.955966, 1.331904], [12.181414, 7.240813, 2.290944], [7.74296, 4.612966, 3.239032], [9.926423, 5.940128, 3.986741], [12.337209, 7.113508, 5.236513], [3.492315, 7.067068, 16.241022], [10.208676, 8.364543, 15.493147], [10.222235, 5.76934, 14.590619], [3.500226, 7.062727, 13.636918], [10.225281, 8.354348, 12.744699], [10.228107, 5.765949, 11.844138], [3.507444, 7.057962, 10.896277], [7.99456, 4.472414, 9.997187], [10.23066, 5.764476, 9.100963], [3.515584, 7.054059, 8.150912], [7.993013, 4.47778, 7.256285], [10.236048, 5.761366, 6.476341], [4.53285, 3.879479, 4.03713]]}, "relaxed_by_dft_angstrom": {"symbols": ["W", "W", "W", "W", "W", "W", "W", "W", "W", "W", "W", "W", "W", "W", "W", "W", "W", "W", "W", "W", "W", "W", "W", "W", "W", "W", "W", "W", "W", "W", "W", "W", "W", "W", "W", "W", "W", "W", "W", "W", "W", "W", "W", "W", "W", "W", "W", "W", "W", "W", "W", "W", "W", "W", "W", "W", "W", "W", "W", "W", "W", "W", "W", "W", "W", "W", "W", "W", "W", "W", "W", "W", "W", "W", "W", "W", "W", "W", "W", "W", "W", "W", "W", "W", "W", "W", "W", "W", "W", "W", "W", "W", "W", "W", "W", "W", "O"], "cell": [[8.96272, 0.0, 0.0], [4.48136, 7.761943, 0.0], [-2.24068, 1.293657, 22.683283]], "positions": [[3.363015, 1.966556, 17.487912], [5.499415, 3.321433, 18.716042], [7.741905, 4.613208, 19.449601], [3.252546, 2.032393, 20.366983], [5.496396, 3.323176, 21.319011], [7.731196, 4.617082, 22.213303], [1.01548, 0.735605, 0.444666], [3.249104, 2.01946, 1.343608], [5.542918, 3.296317, 2.271925], [1.057575, 0.711302, 3.26947], [3.305649, 2.047754, 3.96083], [5.771944, 3.164088, 5.444423], [5.707069, 3.201544, 16.24278], [3.466792, 4.494968, 15.498024], [3.476734, 1.901736, 14.593508], [5.714439, 3.197289, 13.639861], [3.479525, 4.487617, 12.746437], [3.480936, 1.897251, 11.844585], [5.724444, 3.191512, 10.904228], [1.245481, 0.602814, 9.996534], [3.481128, 1.899529, 9.105355], [5.730685, 3.187909, 8.18602], [1.235751, 0.608432, 7.259404], [3.462176, 1.880913, 6.476634], [5.604573, 5.849048, 17.487912], [7.735719, 7.204931, 18.710643], [9.98331, 8.495435, 19.449601], [5.492322, 5.911798, 20.366983], [7.737171, 7.204093, 21.317242], [9.974601, 8.502772, 22.213303], [3.25069, 4.619735, 0.423601], [5.501801, 5.921245, 1.343608], [7.725953, 7.21057, 2.314619], [3.088131, 4.713588, 3.049702], [5.505571, 5.858129, 3.96083], [7.84541, 7.141601, 5.230044], [7.950118, 7.081148, 16.240269], [5.706335, 8.376596, 15.498843], [5.717568, 5.782975, 14.593508], [7.955042, 7.078305, 13.638473], [5.719893, 8.368768, 12.750002], [5.723553, 5.781578, 11.844585], [7.964348, 7.072931, 10.8993], [3.48554, 4.484144, 9.99963], [5.721677, 5.780273, 9.105355], [7.972302, 7.06834, 8.15174], [3.483532, 4.485304, 7.255024], [5.728323, 5.805994, 6.476634], [-1.116932, 1.966754, 17.485523], [1.01662, 3.313831, 18.712115], [3.257435, 4.615841, 19.444691], [-1.232582, 2.033524, 20.366504], [1.017108, 3.323399, 21.318256], [3.256109, 4.616606, 22.208812], [5.493267, 0.740795, 0.451624], [7.752508, 2.020609, 1.355843], [9.960397, 3.313898, 2.289692], [5.528164, 0.706633, 3.23033], [7.779368, 2.005102, 3.979521], [10.11842, 3.271647, 5.240497], [1.226456, 3.205409, 16.23929], [7.947084, 4.494653, 15.498342], [7.959459, 1.901126, 14.592625], [1.232231, 3.198063, 13.637237], [7.959494, 4.487884, 12.748624], [7.96398, 1.898516, 11.844354], [1.242983, 3.192034, 10.900763], [5.724037, 0.601155, 9.998803], [7.968514, 1.895898, 9.1102], [1.249558, 3.191286, 8.156124], [5.724843, 0.599364, 7.267585], [7.993029, 1.881744, 6.483378], [1.124691, 5.847181, 17.481055], [3.264601, 7.207448, 18.712115], [5.502451, 8.494309, 19.460528], [1.010673, 5.913009, 20.351006], [3.256559, 7.202241, 21.318256], [5.48511, 8.504321, 22.213706], [7.731239, 4.617076, 0.451624], [9.934047, 5.935725, 1.327807], [12.217791, 7.223819, 2.289692], [7.778273, 4.603936, 3.23033], [9.970713, 5.914557, 3.983149], [12.333393, 7.108093, 5.240497], [3.463415, 7.079936, 16.23929], [10.188571, 8.377022, 15.498342], [10.198996, 5.782757, 14.5882], [3.472664, 7.078607, 13.637237], [10.200638, 8.36966, 12.748624], [10.204198, 5.779754, 11.842973], [3.483261, 7.07231, 10.900763], [7.967556, 4.487043, 9.998803], [10.208333, 5.777367, 9.104523], [3.487197, 7.06699, 8.156124], [7.96951, 4.487241, 7.267585], [10.194966, 5.785084, 6.479222], [4.56942, 3.858366, 4.029901]]}}, {"cell": "Σ3(111) tilt boundary with one O", "site": "in place of one W, 1.3 Å from site 2, 5 neighbours at 2.05–2.14 Å and the next at 3.37", "energy_from_the_grain_eV": -2.356, "k_mesh": [5, 5, 2], "energy_eV": -988288.2759173673, "stress_GPa": [[4.8194, -0.0981, -0.0015], [-0.0981, 4.9356, -0.0006], [-0.0015, -0.0006, 3.2701]], "total_site_moment_bohr_magnetons": 0.0, "start_made_by": "relaxation in the learned potential PET-MAD", "start_angstrom": {"symbols": ["W", "W", "W", "W", "W", "W", "W", "W", "W", "O", "W", "W", "W", "W", "W", "W", "W", "W", "W", "W", "W", "W", "W", "W", "W", "W", "W", "W", "W", "W", "W", "W", "W", "W", "W", "W", "W", "W", "W", "W", "W", "W", "W", "W", "W", "W", "W", "W", "W", "W", "W", "W", "W", "W", "W", "W", "W", "W", "W", "W", "W", "W", "W", "W", "W", "W", "W", "W", "W", "W", "W", "W", "W", "W", "W", "W", "W", "W", "W", "W", "W", "W", "W", "W", "W", "W", "W", "W", "W", "W", "W", "W", "W", "W", "W", "W"], "cell": [[8.96272, 0.0, 0.0], [4.48136, 7.761943, 0.0], [-2.24068, 1.293657, 22.683283]], "positions": [[3.397492, 1.96818, 17.501388], [5.626477, 3.248059, 18.73997], [7.869106, 4.544251, 19.503318], [3.383668, 1.959918, 20.434596], [5.619913, 3.251093, 21.356606], [7.874325, 4.54371, 22.286225], [1.146673, 0.667772, 0.527681], [3.384845, 1.959788, 1.480188], [5.632437, 3.256683, 2.40715], [0.193192, 0.117607, 3.839241], [1.979596, 1.146762, 3.828226], [5.706914, 3.300319, 5.22883], [5.652977, 3.27516, 16.235834], [3.411693, 4.567411, 15.470953], [3.413946, 1.980593, 14.562968], [5.650922, 3.272077, 13.610038], [3.412767, 4.565272, 12.701758], [3.412146, 1.978759, 11.793511], [5.645626, 3.268002, 10.840715], [1.176541, 0.687654, 9.928515], [3.417335, 1.981392, 8.969477], [5.629816, 3.258783, 8.07828], [1.192185, 0.69582, 7.136021], [3.457926, 2.002507, 6.069499], [5.638799, 5.850448, 17.497173], [7.868805, 7.135557, 18.74432], [10.106699, 8.427152, 19.506817], [5.624654, 5.840015, 20.413962], [7.866187, 7.134667, 21.368466], [10.100349, 8.424833, 22.299607], [3.381259, 4.531884, 0.531638], [5.627288, 5.807328, 1.350223], [7.886998, 7.146852, 2.354363], [3.4075, 4.302294, 3.549276], [5.581295, 5.974886, 3.889439], [7.910065, 7.088964, 5.263782], [7.893201, 7.154683, 16.23834], [5.652724, 8.449302, 15.471177], [5.654287, 5.862523, 14.561876], [7.892557, 7.155652, 13.610384], [5.654212, 8.448152, 12.701139], [5.651887, 5.861589, 11.800192], [7.890914, 7.163088, 10.842331], [3.414416, 4.559291, 9.936709], [5.642926, 5.863223, 9.038661], [7.887036, 7.184328, 8.092273], [3.409897, 4.542286, 7.137476], [5.67514, 5.823085, 6.394098], [-1.083945, 1.968806, 17.50258], [1.141733, 3.251583, 18.745049], [3.381971, 4.544801, 19.499491], [-1.097577, 1.95919, 20.445769], [1.145257, 3.25417, 21.378141], [3.370164, 4.538688, 22.287373], [5.610925, 0.670561, 0.533213], [7.838894, 1.978871, 1.350623], [10.128789, 3.263395, 2.355285], [5.422848, 0.806722, 3.551961], [7.963392, 1.854797, 3.890237], [10.087161, 3.312269, 5.2625], [1.172083, 3.274343, 16.238367], [7.894122, 4.567128, 15.470026], [7.895381, 1.980185, 14.561155], [1.172386, 3.271554, 13.610115], [7.893184, 4.566186, 12.707339], [7.894487, 1.977091, 11.800296], [1.178837, 3.264885, 10.842104], [5.648672, 0.689602, 9.937178], [7.892069, 1.967739, 9.038677], [1.196299, 3.250528, 8.090537], [5.632987, 0.692903, 7.139513], [7.872278, 2.014609, 6.395857], [1.156183, 5.850395, 17.500161], [3.381169, 7.137303, 18.739376], [5.6251, 8.431176, 19.503105], [1.143956, 5.839313, 20.434073], [3.37989, 7.131327, 21.356184], [5.626552, 8.437034, 22.28561], [7.869222, 4.549966, 0.489564], [10.111063, 5.843143, 1.412122], [12.347729, 7.135588, 2.334714], [7.870474, 4.551294, 3.303539], [10.154075, 5.864625, 3.97359], [12.327749, 7.123723, 5.302253], [3.413187, 7.154445, 16.234919], [10.134499, 8.448686, 15.471906], [10.136195, 5.862397, 14.561822], [3.411934, 7.153974, 13.60813], [10.133444, 8.448505, 12.702269], [10.134827, 5.860285, 11.803087], [3.413935, 7.1541, 10.843039], [7.889804, 4.563145, 9.957775], [10.138153, 5.861681, 9.06173], [3.415224, 7.153477, 8.0941], [7.886162, 4.560592, 7.2562], [10.093765, 5.837578, 6.455939]]}, "relaxed_by_dft_angstrom": {"symbols": ["W", "W", "W", "W", "W", "W", "W", "W", "W", "O", "W", "W", "W", "W", "W", "W", "W", "W", "W", "W", "W", "W", "W", "W", "W", "W", "W", "W", "W", "W", "W", "W", "W", "W", "W", "W", "W", "W", "W", "W", "W", "W", "W", "W", "W", "W", "W", "W", "W", "W", "W", "W", "W", "W", "W", "W", "W", "W", "W", "W", "W", "W", "W", "W", "W", "W", "W", "W", "W", "W", "W", "W", "W", "W", "W", "W", "W", "W", "W", "W", "W", "W", "W", "W", "W", "W", "W", "W", "W", "W", "W", "W", "W", "W", "W", "W"], "cell": [[8.96272, 0.0, 0.0], [4.48136, 7.761943, 0.0], [-2.24068, 1.293657, 22.683283]], "positions": [[3.396869, 1.96996, 17.497682], [5.628598, 3.252845, 18.735936], [7.871272, 4.549974, 19.519328], [3.384888, 1.960855, 20.427399], [5.627932, 3.256818, 21.359324], [7.874787, 4.550075, 22.28098], [1.149086, 0.669623, 0.520749], [3.388556, 1.962574, 1.47068], [5.635466, 3.259877, 2.414781], [0.157024, 0.097286, 3.850305], [1.93488, 1.123658, 3.825622], [5.693817, 3.294527, 5.241546], [5.648506, 3.270717, 16.234377], [3.407051, 4.561958, 15.468318], [3.409463, 1.976315, 14.556173], [5.647852, 3.269111, 13.604078], [3.408856, 4.562249, 12.699484], [3.409212, 1.975924, 11.782155], [5.645924, 3.267658, 10.84547], [1.173549, 0.685473, 9.927956], [3.41455, 1.979388, 8.977742], [5.635377, 3.261632, 8.083116], [1.183868, 0.691437, 7.14573], [3.454328, 2.001823, 6.098497], [5.638973, 5.850155, 17.491891], [7.8721, 7.138663, 18.743978], [10.109077, 8.430332, 19.510232], [5.627932, 5.842922, 20.407561], [7.871059, 7.138114, 21.370937], [10.108288, 8.429764, 22.288583], [3.389976, 4.538079, 0.523684], [5.64271, 5.819615, 1.359555], [7.883731, 7.146327, 2.366488], [3.433321, 4.318986, 3.534263], [5.60083, 5.945933, 3.891382], [7.903725, 7.103493, 5.252923], [7.888023, 7.150029, 16.238156], [5.647924, 8.443964, 15.467373], [5.649249, 5.857138, 14.556644], [7.88894, 7.152686, 13.605726], [5.650573, 8.445298, 12.699213], [5.649746, 5.857982, 11.79435], [7.888236, 7.158642, 10.843155], [3.409862, 4.556614, 9.935826], [5.645783, 5.857955, 9.03799], [7.888405, 7.177318, 8.084057], [3.406957, 4.544674, 7.15469], [5.675359, 5.822496, 6.397681], [-1.081599, 1.969765, 17.505928], [1.148097, 3.256599, 18.743987], [3.386803, 4.548851, 19.519016], [-1.092566, 1.962702, 20.433689], [1.149488, 3.257217, 21.382228], [3.383686, 4.546969, 22.282865], [5.619734, 0.676238, 0.523289], [7.855974, 1.98616, 1.35961], [10.125363, 3.263773, 2.366173], [5.451105, 0.823313, 3.534466], [7.944103, 1.887319, 3.891724], [10.097464, 3.30382, 5.252512], [1.167156, 3.268215, 16.239832], [7.889209, 4.562147, 15.465444], [7.890228, 1.975881, 14.559538], [1.169187, 3.267591, 13.604975], [7.891132, 4.563578, 12.706587], [7.890523, 1.975466, 11.794651], [1.174025, 3.264094, 10.843164], [5.644127, 0.686638, 9.935415], [7.889468, 1.972185, 9.038369], [1.19063, 3.254854, 8.083831], [5.632746, 0.689981, 7.1553], [7.873323, 2.01539, 6.39757], [1.157297, 5.848241, 17.500321], [3.384481, 7.138315, 18.736812], [5.629569, 8.432175, 19.519163], [1.144316, 5.841297, 20.42844], [3.388101, 7.135937, 21.359841], [5.631914, 8.435227, 22.28091], [7.874022, 4.552357, 0.491693], [10.115289, 5.846484, 1.418833], [12.338339, 7.129939, 2.311344], [7.869287, 4.54958, 3.316882], [10.162829, 5.873511, 3.979148], [12.326238, 7.123873, 5.337693], [3.409597, 7.149275, 16.235707], [10.1298, 8.444068, 15.468176], [10.131721, 5.857554, 14.559657], [3.408254, 7.149939, 13.604658], [10.130268, 8.445017, 12.700433], [10.130145, 5.856963, 11.800897], [3.411128, 7.151992, 10.849032], [7.890346, 4.563487, 9.948003], [10.133177, 5.858315, 9.059992], [3.417046, 7.155214, 8.101219], [7.890561, 4.563226, 7.23886], [10.108682, 5.844345, 6.451658]]}}, {"cell": "clean Σ5(310) tilt boundary", "k_mesh": [4, 3, 2], "energy_eV": -1122879.6833611936, "stress_GPa": [[5.3505, -0.0, -0.0], [-0.0, 3.3657, -0.0], [-0.0, -0.0, 0.2856]], "total_site_moment_bohr_magnetons": 0.0, "start_made_by": "relaxation in the learned potential PET-OMat", "start_angstrom": {"symbols": ["W", "W", "W", "W", "W", "W", "W", "W", "W", "W", "W", "W", "W", "W", "W", "W", "W", "W", "W", "W", "W", "W", "W", "W", "W", "W", "W", "W", "W", "W", "W", "W", "W", "W", "W", "W", "W", "W", "W", "W", "W", "W", "W", "W", "W", "W", "W", "W", "W", "W", "W", "W", "W", "W", "W", "W", "W", "W", "W", "W", "W", "W", "W", "W", "W", "W", "W", "W", "W", "W", "W", "W", "W", "W", "W", "W", "W", "W", "W", "W", "W", "W", "W", "W", "W", "W", "W", "W", "W", "W", "W", "W", "W", "W", "W", "W", "W", "W", "W", "W", "W", "W", "W", "W", "W", "W", "W", "W"], "cell": [[9.5064, 0.0, 0.0], [0.0, 10.020625, -0.0], [0.0, 0.0, 18.675206]], "positions": [[2.373036, 4.049415, 14.532093], [3.667235, 2.016267, 15.774028], [3.725442, 5.015273, 16.673245], [2.123932, 3.023642, 17.701114], [0.545757, 0.999343, 0.038928], [3.714557, 4.023416, 1.012449], [2.123932, 1.999118, 2.02547], [2.141042, 5.017799, 3.053339], [3.667235, 3.006492, 3.952556], [1.078836, 2.016267, 13.290159], [2.605029, 0.00496, 12.390942], [2.622139, 3.023642, 11.363073], [1.031514, 0.999343, 10.350052], [8.953514, 9.033728, 9.376531], [2.622139, 1.999118, 8.363511], [1.020629, 0.007487, 7.335642], [1.078836, 3.006492, 6.436425], [2.373036, 0.973344, 5.19449], [3.957436, 9.059728, 14.532093], [5.251635, 7.02658, 15.774028], [5.309842, 0.00496, 16.673245], [3.708332, 8.033954, 17.701114], [2.130157, 6.009656, 0.038928], [5.298957, 9.033728, 1.012449], [3.708332, 7.00943, 2.02547], [3.725442, 0.007487, 3.053339], [5.251635, 8.016805, 3.952556], [2.663236, 7.02658, 13.290159], [4.189429, 5.015273, 12.390942], [4.206539, 8.033954, 11.363073], [2.615914, 6.009656, 10.350052], [1.031514, 4.023416, 9.376531], [4.206539, 7.00943, 8.363511], [2.605029, 5.017799, 7.335642], [2.663236, 8.016805, 6.436425], [3.957436, 5.983657, 5.19449], [5.541836, 4.049415, 14.532093], [6.836035, 2.016267, 15.774028], [6.894242, 5.015273, 16.673245], [5.292732, 3.023642, 17.701114], [3.714557, 0.999343, 0.038928], [6.883357, 4.023416, 1.012449], [5.292732, 1.999118, 2.02547], [5.309842, 5.017799, 3.053339], [6.836035, 3.006492, 3.952556], [4.247636, 2.016267, 13.290159], [5.773829, 0.00496, 12.390942], [5.790939, 3.023642, 11.363073], [4.200314, 0.999343, 10.350052], [2.615914, 9.033728, 9.376531], [5.790939, 1.999118, 8.363511], [4.189429, 0.007487, 7.335642], [4.247636, 3.006492, 6.436425], [5.541836, 0.973344, 5.19449], [7.126236, 9.059728, 14.532093], [8.420435, 7.02658, 15.774028], [8.478642, 0.00496, 16.673245], [6.877132, 8.033954, 17.701114], [5.298957, 6.009656, 0.038928], [8.467757, 9.033728, 1.012449], [6.877132, 7.00943, 2.02547], [6.894242, 0.007487, 3.053339], [8.420435, 8.016805, 3.952556], [5.832036, 7.02658, 13.290159], [7.358229, 5.015273, 12.390942], [7.375339, 8.033954, 11.363073], [5.784714, 6.009656, 10.350052], [4.200314, 4.023416, 9.376531], [7.375339, 7.00943, 8.363511], [5.773829, 5.017799, 7.335642], [5.832036, 8.016805, 6.436425], [7.126236, 5.983657, 5.19449], [8.710636, 4.049415, 14.532093], [0.498435, 2.016267, 15.774028], [0.556642, 5.015273, 16.673245], [8.461532, 3.023642, 17.701114], [6.883357, 0.999343, 0.038928], [0.545757, 4.023416, 1.012449], [8.461532, 1.999118, 2.02547], [8.478642, 5.017799, 3.053339], [0.498435, 3.006492, 3.952556], [7.416436, 2.016267, 13.290159], [8.942629, 0.00496, 12.390942], [8.959739, 3.023642, 11.363073], [7.369114, 0.999343, 10.350052], [5.784714, 9.033728, 9.376531], [8.959739, 1.999118, 8.363511], [7.358229, 0.007487, 7.335642], [7.416436, 3.006492, 6.436425], [8.710636, 0.973344, 5.19449], [0.788636, 9.059728, 14.532093], [2.082835, 7.02658, 15.774028], [2.141042, 0.00496, 16.673245], [0.539532, 8.033954, 17.701114], [8.467757, 6.009656, 0.038928], [2.130157, 9.033728, 1.012449], [0.539532, 7.00943, 2.02547], [0.556642, 0.007487, 3.053339], [2.082835, 8.016805, 3.952556], [9.000836, 7.02658, 13.290159], [1.020629, 5.015273, 12.390942], [1.037739, 8.033954, 11.363073], [8.953514, 6.009656, 10.350052], [7.369114, 4.023416, 9.376531], [1.037739, 7.00943, 8.363511], [8.942629, 5.017799, 7.335642], [9.000836, 8.016805, 6.436425], [0.788636, 5.983657, 5.19449]]}, "relaxed_by_dft_angstrom": {"symbols": ["W", "W", "W", "W", "W", "W", "W", "W", "W", "W", "W", "W", "W", "W", "W", "W", "W", "W", "W", "W", "W", "W", "W", "W", "W", "W", "W", "W", "W", "W", "W", "W", "W", "W", "W", "W", "W", "W", "W", "W", "W", "W", "W", "W", "W", "W", "W", "W", "W", "W", "W", "W", "W", "W", "W", "W", "W", "W", "W", "W", "W", "W", "W", "W", "W", "W", "W", "W", "W", "W", "W", "W", "W", "W", "W", "W", "W", "W", "W", "W", "W", "W", "W", "W", "W", "W", "W", "W", "W", "W", "W", "W", "W", "W", "W", "W", "W", "W", "W", "W", "W", "W", "W", "W", "W", "W", "W", "W"], "cell": [[9.5064, 0.0, 0.0], [0.0, 10.020625, 0.0], [0.0, 0.0, 18.675206]], "positions": [[2.373036, 4.037517, 14.532093], [3.594431, 2.003115, 15.765223], [3.662428, 5.007804, 16.67887], [2.076861, 3.022158, 17.704202], [0.490946, 1.002311, 0.036377], [3.659746, 4.020448, 1.015001], [2.076861, 2.000601, 2.022382], [2.078028, 5.025268, 3.047714], [3.594431, 3.019645, 3.961361], [1.15164, 2.003115, 13.298964], [2.668043, -0.002508, 12.385317], [2.66921, 3.022158, 11.359985], [1.086325, 1.002311, 10.352604], [9.008325, 9.030761, 9.37398], [2.66921, 2.000601, 8.366599], [1.083643, 0.014955, 7.341267], [1.15164, 3.019645, 6.42762], [2.373036, 0.985242, 5.19449], [3.957436, 9.047829, 14.532093], [5.178831, 7.013427, 15.765223], [5.246828, -0.002508, 16.67887], [3.661261, 8.032471, 17.704202], [2.075346, 6.012623, 0.036377], [5.244146, 9.030761, 1.015001], [3.661261, 7.010914, 2.022382], [3.662428, 0.014955, 3.047714], [5.178831, 8.029957, 3.961361], [2.73604, 7.013427, 13.298964], [4.252443, 5.007804, 12.385317], [4.25361, 8.032471, 11.359985], [2.670725, 6.012623, 10.352604], [1.086325, 4.020448, 9.37398], [4.25361, 7.010914, 8.366599], [2.668043, 5.025268, 7.341267], [2.73604, 8.029957, 6.42762], [3.957436, 5.995555, 5.19449], [5.541836, 4.037517, 14.532093], [6.763231, 2.003115, 15.765223], [6.831228, 5.007804, 16.67887], [5.245661, 3.022158, 17.704202], [3.659746, 1.002311, 0.036377], [6.828546, 4.020448, 1.015001], [5.245661, 2.000601, 2.022382], [5.246828, 5.025268, 3.047714], [6.763231, 3.019645, 3.961361], [4.32044, 2.003115, 13.298964], [5.836843, -0.002508, 12.385317], [5.83801, 3.022158, 11.359985], [4.255125, 1.002311, 10.352604], [2.670725, 9.030761, 9.37398], [5.83801, 2.000601, 8.366599], [4.252443, 0.014955, 7.341267], [4.32044, 3.019645, 6.42762], [5.541836, 0.985242, 5.19449], [7.126236, 9.047829, 14.532093], [8.347631, 7.013427, 15.765223], [8.415628, -0.002508, 16.67887], [6.830061, 8.032471, 17.704202], [5.244146, 6.012623, 0.036377], [8.412946, 9.030761, 1.015001], [6.830061, 7.010914, 2.022382], [6.831228, 0.014955, 3.047714], [8.347631, 8.029957, 3.961361], [5.90484, 7.013427, 13.298964], [7.421243, 5.007804, 12.385317], [7.42241, 8.032471, 11.359985], [5.839525, 6.012623, 10.352604], [4.255125, 4.020448, 9.37398], [7.42241, 7.010914, 8.366599], [5.836843, 5.025268, 7.341267], [5.90484, 8.029957, 6.42762], [7.126236, 5.995555, 5.19449], [8.710636, 4.037517, 14.532093], [0.425631, 2.003115, 15.765223], [0.493628, 5.007804, 16.67887], [8.414461, 3.022158, 17.704202], [6.828546, 1.002311, 0.036377], [0.490946, 4.020448, 1.015001], [8.414461, 2.000601, 2.022382], [8.415628, 5.025268, 3.047714], [0.425631, 3.019645, 3.961361], [7.48924, 2.003115, 13.298964], [9.005643, -0.002508, 12.385317], [9.00681, 3.022158, 11.359985], [7.423925, 1.002311, 10.352604], [5.839525, 9.030761, 9.37398], [9.00681, 2.000601, 8.366599], [7.421243, 0.014955, 7.341267], [7.48924, 3.019645, 6.42762], [8.710636, 0.985242, 5.19449], [0.788636, 9.047829, 14.532093], [2.010031, 7.013427, 15.765223], [2.078028, -0.002508, 16.67887], [0.492461, 8.032471, 17.704202], [8.412946, 6.012623, 0.036377], [2.075346, 9.030761, 1.015001], [0.492461, 7.010914, 2.022382], [0.493628, 0.014955, 3.047714], [2.010031, 8.029957, 3.961361], [9.07364, 7.013427, 13.298964], [1.083643, 5.007804, 12.385317], [1.08481, 8.032471, 11.359985], [9.008325, 6.012623, 10.352604], [7.423925, 4.020448, 9.37398], [1.08481, 7.010914, 8.366599], [9.005643, 5.025268, 7.341267], [9.07364, 8.029957, 6.42762], [0.788636, 5.995555, 5.19449]]}}, {"cell": "Σ5(310) tilt boundary with one O", "site": "interstitial, 5 neighbours at 2.01–2.23 Å and the next at 3.27", "energy_from_the_grain_eV": -2.696, "k_mesh": [4, 3, 2], "energy_eV": -1123447.6099998269, "stress_GPa": [[4.628, 0.0, -1.157], [0.0, 2.8866, 0.0], [-1.157, 0.0, -1.4332]], "total_site_moment_bohr_magnetons": 0.0, "start_made_by": "relaxation in the learned potential PET-MAD", "start_angstrom": {"symbols": ["W", "W", "W", "W", "W", "W", "W", "W", "W", "W", "W", "W", "W", "W", "W", "W", "W", "W", "W", "W", "W", "W", "W", "W", "W", "W", "W", "W", "W", "W", "W", "W", "W", "W", "W", "W", "W", "W", "W", "W", "W", "W", "W", "W", "W", "W", "W", "W", "W", "W", "W", "W", "W", "W", "W", "W", "W", "W", "W", "W", "W", "W", "W", "W", "W", "W", "W", "W", "W", "W", "W", "W", "W", "W", "W", "W", "W", "W", "W", "W", "W", "W", "W", "W", "W", "W", "W", "W", "W", "W", "W", "W", "W", "W", "W", "W", "W", "W", "W", "W", "W", "W", "W", "W", "W", "W", "W", "W", "O"], "cell": [[9.5064, 0.0, 0.0], [0.0, 10.020625, 0.0], [0.0, 0.0, 18.675206]], "positions": [[2.372404, 4.089813, 14.550847], [3.631115, 2.002198, 15.783518], [3.75892, 5.001997, 16.71487], [2.141218, 3.012821, 17.737864], [0.544533, 1.005067, 0.057683], [3.721127, 4.013688, 1.034216], [2.122124, 1.997318, 2.041545], [2.119188, 5.020755, 3.070898], [3.632528, 3.014561, 3.96764], [1.093042, 2.043307, 13.292368], [2.60717, 0.009602, 12.403944], [2.618616, 3.022022, 11.351874], [1.030132, 1.005067, 10.347773], [8.946838, 9.033562, 9.352267], [2.624005, 1.997299, 8.370385], [1.044751, 0.014129, 7.337557], [1.114975, 3.015486, 6.438947], [2.372598, 0.986752, 5.204515], [3.947262, 9.012455, 14.550591], [5.290329, 7.018149, 15.79956], [5.29973, -0.003634, 16.679368], [3.754815, 8.035552, 17.76533], [2.149699, 6.002157, 0.084624], [5.305074, 9.032897, 1.034306], [3.714241, 7.005509, 2.046152], [3.702217, 0.012943, 3.069234], [5.21685, 8.02414, 3.966554], [2.534927, 6.994034, 13.290117], [4.154568, 5.03207, 12.406458], [4.16857, 8.033009, 11.375052], [2.601541, 6.009122, 10.348721], [1.029101, 4.014753, 9.365102], [4.201483, 7.007955, 8.371846], [2.626404, 5.022091, 7.341557], [2.70028, 8.025096, 6.441479], [3.957209, 5.993607, 5.203771], [5.540533, 4.057532, 14.540331], [6.807307, 2.01687, 15.777246], [6.926496, 5.03207, 16.674204], [5.30273, 3.010352, 17.715832], [3.720388, 0.999967, 0.061683], [6.885139, 4.017069, 1.022858], [5.292429, 1.997778, 2.03487], [5.288714, 5.020775, 3.065333], [6.799427, 3.013753, 3.962925], [4.273758, 2.01687, 13.303417], [5.781335, -0.003634, 12.401295], [5.778334, 3.010352, 11.36483], [4.196153, 0.998036, 10.361014], [2.620252, 9.034571, 9.373198], [5.788635, 1.997778, 8.370587], [4.212833, 0.013205, 7.344361], [4.281638, 3.013753, 6.442532], [5.540533, 0.984436, 5.202728], [7.133805, 9.012455, 14.530071], [8.546139, 6.994034, 15.790545], [8.473894, 0.009602, 16.676719], [6.912494, 8.033009, 17.705611], [5.322596, 6.003497, 0.058455], [8.460812, 9.034571, 1.032257], [6.879582, 7.007955, 2.033611], [6.868231, 0.013205, 3.061096], [8.380785, 8.025096, 3.963977], [5.790737, 7.018149, 13.281103], [7.322144, 5.001997, 12.365793], [7.326249, 8.035552, 11.315333], [5.758469, 6.003497, 10.347001], [4.195925, 4.017069, 9.382598], [7.366823, 7.005509, 8.359305], [5.792351, 5.020775, 7.340123], [5.864216, 8.02414, 6.438903], [7.123857, 5.993607, 5.201685], [8.708662, 4.089813, 14.529815], [0.481624, 2.043307, 15.788295], [0.587468, 4.971372, 16.729697], [8.462448, 3.022022, 17.728788], [6.884911, 0.998036, 0.044442], [0.545563, 4.014753, 1.040354], [8.457059, 1.997299, 2.035072], [8.454661, 5.022091, 3.0639], [0.45969, 3.015486, 3.96651], [7.44995, 2.002198, 13.297145], [8.948828, -0.00583, 12.350154], [8.939847, 3.012821, 11.342799], [7.360676, 0.999967, 10.343773], [5.77599, 9.032897, 9.37115], [8.95894, 1.997318, 8.363912], [7.378847, 0.012943, 7.336223], [7.448537, 3.014561, 6.437817], [8.708468, 0.986752, 5.200941], [0.787333, 9.386219, 14.540331], [2.1853, 6.994644, 15.915943], [2.132236, -0.00583, 16.730508], [0.566644, 8.034071, 17.788234], [8.479523, 6.009122, 0.056735], [2.134226, 9.033562, 1.053189], [0.539509, 7.00543, 2.048022], [0.529914, 0.014129, 3.0679], [2.045054, 8.02617, 3.971213], [8.895765, 6.994644, 13.164719], [0.987196, 4.971372, 12.350966], [1.00802, 8.034071, 11.292429], [8.931365, 6.002157, 10.320832], [7.359937, 4.013688, 9.37124], [1.035155, 7.00543, 8.357435], [8.961877, 5.020755, 7.334559], [9.036011, 8.02617, 6.434244], [0.787333, 5.995186, 5.202728], [0.787332, 7.391211, 14.540331]]}, "relaxed_by_dft_angstrom": {"symbols": ["W", "W", "W", "W", "W", "W", "W", "W", "W", "W", "W", "W", "W", "W", "W", "W", "W", "W", "W", "W", "W", "W", "W", "W", "W", "W", "W", "W", "W", "W", "W", "W", "W", "W", "W", "W", "W", "W", "W", "W", "W", "W", "W", "W", "W", "W", "W", "W", "W", "W", "W", "W", "W", "W", "W", "W", "W", "W", "W", "W", "W", "W", "W", "W", "W", "W", "W", "W", "W", "W", "W", "W", "W", "W", "W", "W", "W", "W", "W", "W", "W", "W", "W", "W", "W", "W", "W", "W", "W", "W", "W", "W", "W", "W", "W", "W", "W", "W", "W", "W", "W", "W", "W", "W", "W", "W", "W", "W", "O"], "cell": [[9.5064, 0.0, 0.0], [0.0, 10.020625, 0.0], [0.0, 0.0, 18.675206]], "positions": [[2.36024, 4.073092, 14.553268], [3.628052, 1.995276, 15.780316], [3.742715, 4.990322, 16.711275], [2.132463, 3.017159, 17.736824], [0.531555, 1.005858, 0.062186], [3.707081, 4.015222, 1.036863], [2.111299, 1.998915, 2.04341], [2.107784, 5.023175, 3.075159], [3.617934, 3.017306, 3.972362], [1.093854, 2.015974, 13.28995], [2.617848, -0.002165, 12.395209], [2.626738, 3.02412, 11.355465], [1.04311, 1.005858, 10.34327], [8.960049, 9.03414, 9.348266], [2.635307, 1.999209, 8.368112], [1.054724, 0.017241, 7.33643], [1.129864, 3.018412, 6.433779], [2.372769, 0.984311, 5.202929], [3.94918, 9.015847, 14.547018], [5.255437, 7.01346, 15.793811], [5.294088, -0.005327, 16.676532], [3.743639, 8.040096, 17.763522], [2.136633, 6.00756, 0.084482], [5.293988, 9.03566, 1.037238], [3.700845, 7.008044, 2.048769], [3.694233, 0.016841, 3.070638], [5.206892, 8.030804, 3.96926], [2.580269, 6.971833, 13.279079], [4.173476, 5.025949, 12.402853], [4.185768, 8.02932, 11.372076], [2.618558, 6.011163, 10.342256], [1.04108, 4.018831, 9.363546], [4.215725, 7.010352, 8.368147], [2.637615, 5.02534, 7.339264], [2.712743, 8.031361, 6.437051], [3.959595, 5.998467, 5.205935], [5.540532, 4.04345, 14.540331], [6.80659, 2.012761, 15.781375], [6.907589, 5.025949, 16.67781], [5.293685, 3.009149, 17.716359], [3.712181, 1.001533, 0.06269], [6.87155, 4.019505, 1.026134], [5.281822, 2.002806, 2.039634], [5.276356, 5.024939, 3.070081], [6.788695, 3.01863, 3.966063], [4.274475, 2.012761, 13.299288], [5.786977, -0.005327, 12.40413], [5.78738, 3.009149, 11.364303], [4.208243, 1.002191, 10.355905], [2.630425, 9.034911, 9.370368], [5.799242, 2.002806, 8.365822], [4.222137, 0.016813, 7.341091], [4.29237, 3.01863, 6.439394], [5.540532, 0.990136, 5.202728], [7.131884, 9.015847, 14.533645], [8.500795, 6.971833, 15.801584], [8.463217, -0.002165, 16.685454], [6.895297, 8.02932, 17.708587], [5.305454, 6.004291, 0.062099], [8.45064, 9.034911, 1.035088], [6.86534, 7.010352, 2.03731], [6.858928, 0.016813, 3.064366], [8.368321, 8.031361, 3.968405], [5.825627, 7.01346, 13.286852], [7.33835, 4.990322, 12.369388], [7.337426, 8.040096, 11.317141], [5.775611, 6.004291, 10.343358], [4.209515, 4.019505, 9.379322], [7.38022, 7.008044, 8.356687], [5.804709, 5.024939, 7.335376], [5.874173, 8.030804, 6.436197], [7.121469, 5.998467, 5.199521], [8.720825, 4.073092, 14.527395], [0.480811, 2.015974, 15.790712], [0.574475, 4.977098, 16.734633], [8.454327, 3.02412, 17.725198], [6.872822, 1.002191, 0.049552], [0.533585, 4.018831, 1.041911], [8.445758, 1.999209, 2.037345], [8.44345, 5.02534, 3.066192], [0.444801, 3.018412, 3.971677], [7.453013, 1.995276, 13.300346], [8.941333, -0.004012, 12.33407], [8.948602, 3.017159, 11.343839], [7.368884, 1.001533, 10.342766], [5.787077, 9.03566, 9.368218], [8.969765, 1.998915, 8.362047], [7.386831, 0.016841, 7.334818], [7.463131, 3.017306, 6.433095], [8.708295, 0.984311, 5.202527], [0.787332, 9.394469, 14.540331], [2.187052, 6.988902, 15.934009], [2.139732, -0.004012, 16.746593], [0.548169, 8.041105, 17.776477], [8.462507, 6.011163, 0.063201], [2.121016, 9.03414, 1.05719], [0.526415, 7.008066, 2.047295], [0.519941, 0.017241, 3.069027], [2.032931, 8.029659, 3.974313], [8.894013, 6.988902, 13.146653], [1.00019, 4.977098, 12.346029], [1.026496, 8.041105, 11.304185], [8.944432, 6.00756, 10.320975], [7.373983, 4.015222, 9.368593], [1.04825, 7.008066, 8.358161], [8.973281, 5.023175, 7.330297], [9.048133, 8.029659, 6.431144], [0.787332, 6.002936, 5.202728], [0.787332, 7.388592, 14.540331]]}}, {"cell": "Σ5(310) tilt boundary with one O", "site": "interstitial, with like sites only 1.99 Å apart, 4 neighbours at 1.94–2.06 Å and the next at 2.88", "energy_from_the_grain_eV": -2.572, "k_mesh": [4, 3, 2], "energy_eV": -1123447.487998677, "stress_GPa": [[4.5137, 0.0613, -0.2509], [0.0613, 1.9339, -0.3686], [-0.2509, -0.3686, -1.3832]], "total_site_moment_bohr_magnetons": 0.0, "start_made_by": "relaxation in the learned potential PET-MAD", "start_angstrom": {"symbols": ["W", "W", "W", "W", "W", "W", "W", "W", "W", "W", "W", "W", "W", "W", "W", "W", "W", "W", "W", "W", "W", "W", "W", "W", "W", "W", "W", "W", "W", "W", "W", "W", "W", "W", "W", "W", "W", "W", "W", "W", "W", "W", "W", "W", "W", "W", "W", "W", "W", "W", "W", "W", "W", "W", "W", "W", "W", "W", "W", "W", "W", "W", "W", "W", "W", "W", "W", "W", "W", "W", "W", "W", "W", "W", "W", "W", "W", "W", "W", "W", "W", "W", "W", "W", "W", "W", "W", "W", "W", "W", "W", "W", "W", "W", "W", "W", "W", "W", "W", "W", "W", "W", "W", "W", "W", "W", "W", "W", "O"], "cell": [[9.5064, 0.0, 0.0], [0.0, 10.020625, 0.0], [0.0, 0.0, 18.675206]], "positions": [[2.471344, 3.867174, 14.2757], [3.645086, 2.016006, 15.801576], [3.709587, 4.996511, 16.734615], [2.100055, 3.00656, 17.77331], [0.505287, 1.022001, 0.064225], [3.682365, 4.037712, 1.039084], [2.090447, 2.015426, 2.05225], [2.089934, 5.039133, 3.066321], [3.602346, 3.031628, 3.975835], [1.08367, 1.957479, 13.25411], [2.643235, -0.01856, 12.378717], [2.650722, 2.983597, 11.315771], [1.063813, 0.980525, 10.338034], [8.988335, 9.01425, 9.368856], [2.65613, 1.98561, 8.362553], [1.072392, 0.004148, 7.340063], [1.140909, 3.013524, 6.437863], [2.376963, 0.988797, 5.206917], [3.968162, 9.067143, 14.543891], [5.214793, 7.018105, 15.802437], [5.272984, 0.015213, 16.696652], [3.690174, 8.070165, 17.747629], [2.099944, 6.043103, 0.078399], [5.26528, 9.048489, 1.039922], [3.676377, 7.026592, 2.046308], [3.675503, 0.029414, 3.068904], [5.186909, 8.039917, 3.977283], [2.692813, 7.024474, 13.262784], [4.230171, 4.992557, 12.369742], [4.230466, 8.012415, 11.372277], [2.648727, 5.994072, 10.342087], [1.067023, 4.004543, 9.365903], [4.240424, 6.999962, 8.373618], [2.657081, 5.016148, 7.340693], [2.727135, 8.022343, 6.439335], [3.961996, 5.998091, 5.207704], [5.554967, 4.041452, 14.54555], [6.796363, 2.017598, 15.778548], [6.85663, 5.020008, 16.694891], [5.278395, 3.030073, 17.73327], [3.683525, 1.019026, 0.069746], [6.848422, 4.034877, 1.036024], [5.261611, 2.013506, 2.044084], [5.259669, 5.038368, 3.067364], [6.771289, 3.029376, 3.975081], [4.306175, 1.966866, 13.294393], [5.812871, -0.01793, 12.391213], [5.82194, 3.002876, 11.356425], [4.237542, 0.980584, 10.350097], [2.65464, 9.014528, 9.374175], [5.823974, 1.987726, 8.369325], [4.24229, 0.004377, 7.343748], [4.311612, 3.012732, 6.439714], [5.545572, 0.986983, 5.206852], [7.128426, 9.04459, 14.543791], [8.386737, 7.028797, 15.78476], [8.437374, 0.026543, 16.685866], [6.852017, 8.045203, 17.723207], [5.274984, 6.030807, 0.070115], [8.424501, 9.050755, 1.03927], [6.844928, 7.025698, 2.046301], [6.843579, 0.028513, 3.066406], [8.354694, 8.039499, 3.976643], [5.880876, 7.004055, 13.316809], [7.395415, 4.994317, 12.387675], [7.398709, 8.012475, 11.365009], [5.817917, 5.998332, 10.357633], [4.240124, 4.005988, 9.373927], [7.406258, 6.99969, 8.372557], [5.825468, 5.016448, 7.344441], [5.894868, 8.021152, 6.439944], [7.130433, 5.996173, 5.207413], [8.708918, 4.025881, 14.525763], [0.477763, 2.030956, 15.780206], [0.495707, 5.029297, 16.731363], [8.432522, 3.033848, 17.727055], [6.849923, 1.013496, 0.05668], [0.506209, 4.038834, 1.035614], [8.427248, 2.014298, 2.042721], [8.427941, 5.039322, 3.064893], [0.432252, 3.031268, 3.974628], [7.467989, 1.991488, 13.295595], [8.966912, -0.023963, 12.356813], [8.974931, 3.003183, 11.339433], [7.400446, 0.981675, 10.348063], [5.822625, 9.015621, 9.377028], [8.990746, 1.987303, 8.364927], [7.409197, 0.003798, 7.342743], [7.477895, 3.011897, 6.437608], [8.713835, 0.987353, 5.206704], [0.77055, 9.109979, 14.528895], [2.053376, 7.261295, 15.816243], [2.102666, 0.067487, 16.719353], [0.504146, 8.07515, 17.741671], [8.429785, 6.032124, 0.061549], [2.091124, 9.054792, 1.04485], [0.505471, 7.027538, 2.044017], [0.504901, 0.029956, 3.067347], [2.016699, 8.040764, 3.977757], [9.054146, 7.005777, 13.296374], [1.052081, 4.980647, 12.339674], [1.065793, 8.016609, 11.357217], [8.980726, 6.000786, 10.346977], [7.403788, 4.008129, 9.372246], [1.069374, 6.99939, 8.369717], [8.992613, 5.016333, 7.340782], [9.0631, 8.021707, 6.438205], [0.792968, 5.997783, 5.206565], [2.130099, 5.327445, 15.528296]]}, "relaxed_by_dft_angstrom": {"symbols": ["W", "W", "W", "W", "W", "W", "W", "W", "W", "W", "W", "W", "W", "W", "W", "W", "W", "W", "W", "W", "W", "W", "W", "W", "W", "W", "W", "W", "W", "W", "W", "W", "W", "W", "W", "W", "W", "W", "W", "W", "W", "W", "W", "W", "W", "W", "W", "W", "W", "W", "W", "W", "W", "W", "W", "W", "W", "W", "W", "W", "W", "W", "W", "W", "W", "W", "W", "W", "W", "W", "W", "W", "W", "W", "W", "W", "W", "W", "W", "W", "W", "W", "W", "W", "W", "W", "W", "W", "W", "W", "W", "W", "W", "W", "W", "W", "W", "W", "W", "W", "W", "W", "W", "W", "W", "W", "W", "W", "O"], "cell": [[9.5064, 0.0, 0.0], [0.0, 10.020625, 0.0], [0.0, 0.0, 18.675206]], "positions": [[2.506218, 3.876131, 14.262968], [3.634553, 2.023962, 15.801824], [3.681994, 4.988447, 16.757455], [2.082217, 3.006539, 17.772225], [0.494951, 1.01694, 0.063922], [3.670055, 4.0334, 1.047154], [2.081433, 2.011539, 2.052999], [2.082451, 5.037394, 3.069503], [3.593486, 3.028233, 3.980098], [1.105612, 1.942507, 13.267915], [2.660564, -0.01763, 12.366738], [2.666817, 2.987359, 11.328217], [1.078358, 0.988131, 10.337826], [8.997946, 9.018722, 9.366944], [2.667245, 1.98701, 8.35779], [1.0801, 0.007575, 7.340219], [1.149347, 3.015368, 6.433745], [2.376299, 0.985646, 5.208236], [3.974458, 9.07489, 14.534227], [5.199705, 7.023534, 15.795764], [5.263465, 0.012715, 16.695857], [3.680392, 8.057458, 17.737816], [2.084688, 6.040667, 0.080987], [5.257106, 9.046566, 1.039498], [3.668627, 7.021893, 2.047479], [3.670092, 0.024427, 3.069084], [5.179059, 8.040393, 3.981536], [2.697508, 7.045297, 13.270271], [4.23548, 4.992783, 12.38127], [4.244316, 8.011722, 11.367658], [2.663813, 5.996495, 10.344025], [1.082118, 4.006875, 9.366794], [4.251172, 7.002317, 8.370648], [2.664668, 5.018783, 7.343308], [2.734628, 8.023766, 6.437878], [3.959271, 5.997189, 5.206469], [5.571199, 4.043585, 14.541175], [6.777803, 2.017517, 15.774305], [6.841627, 5.012327, 16.694702], [5.263914, 3.028579, 17.7345], [3.67593, 1.015476, 0.070325], [6.836597, 4.029972, 1.038134], [5.253809, 2.010574, 2.046499], [5.254133, 5.036746, 3.069432], [6.766019, 3.028668, 3.974153], [4.330472, 1.949262, 13.29796], [5.833797, -0.024254, 12.382108], [5.833068, 3.004508, 11.359376], [4.252514, 0.983666, 10.347532], [2.665752, 9.016637, 9.370723], [5.834072, 1.992539, 8.368554], [4.250851, 0.007753, 7.340358], [4.318802, 3.016413, 6.439018], [5.544457, 0.991986, 5.209014], [7.134727, 9.048321, 14.542749], [8.365511, 7.020131, 15.780333], [8.428329, 0.017772, 16.690246], [6.840519, 8.042847, 17.721338], [5.264688, 6.029119, 0.070601], [8.413809, 9.047892, 1.042172], [6.834644, 7.025565, 2.047272], [6.837403, 0.026493, 3.067792], [8.349374, 8.038542, 3.978874], [5.888285, 7.002218, 13.322102], [7.410315, 4.997138, 12.389734], [7.412756, 8.015145, 11.361008], [5.831723, 5.998287, 10.358322], [4.251186, 4.008683, 9.37365], [7.41753, 6.999253, 8.369786], [5.833651, 5.019071, 7.346718], [5.901502, 8.022546, 6.438516], [7.127246, 5.997277, 5.206256], [8.700334, 4.025153, 14.525648], [0.444849, 2.03747, 15.782284], [0.482471, 5.022211, 16.738389], [8.417738, 3.027221, 17.72954], [6.839038, 1.007076, 0.058469], [0.494612, 4.036064, 1.043199], [8.416187, 2.011407, 2.046614], [8.418369, 5.03757, 3.067872], [0.423935, 3.030044, 3.97707], [7.479774, 1.985508, 13.296461], [8.979467, -0.017385, 12.353273], [8.991203, 3.009195, 11.347182], [7.413861, 0.9895, 10.344792], [5.83383, 9.019242, 9.375195], [9.000468, 1.992554, 8.36348], [7.416062, 0.007793, 7.342457], [7.486496, 3.015914, 6.434955], [8.713862, 0.986997, 5.208487], [0.773449, 9.136388, 14.516014], [2.019552, 7.266092, 15.797758], [2.089979, 0.056905, 16.715682], [0.48794, 8.057478, 17.739419], [8.413976, 6.024532, 0.06644], [2.083541, 9.049509, 1.044084], [0.494462, 7.025875, 2.049013], [0.497793, 0.02678, 3.067939], [2.0106, 8.040704, 3.980781], [9.070567, 7.011399, 13.310838], [1.062612, 4.984735, 12.337795], [1.071767, 8.02132, 11.353564], [8.996434, 6.004503, 10.348321], [7.416321, 4.010832, 9.372899], [1.080501, 7.000553, 8.368111], [9.000497, 5.020637, 7.340738], [9.070475, 8.02575, 6.437485], [0.789489, 6.002424, 5.207802], [2.099109, 5.322326, 15.497472]]}}, {"cell": "Σ5(310) tilt boundary with one O", "site": "interstitial, 6 neighbours at 2.06–2.62 Å and the next at 3.02", "energy_from_the_grain_eV": -2.538, "k_mesh": [4, 3, 2], "energy_eV": -1123447.4851142094, "stress_GPa": [[4.6357, -0.045, -0.0639], [-0.045, 2.7199, 0.0607], [-0.0639, 0.0607, -0.2714]], "total_site_moment_bohr_magnetons": 0.0, "start_made_by": "relaxation in the learned potential PET-MAD", "start_angstrom": {"symbols": ["W", "W", "W", "W", "W", "W", "W", "W", "W", "W", "W", "W", "W", "W", "W", "W", "W", "W", "W", "W", "W", "W", "W", "W", "W", "W", "W", "W", "W", "W", "W", "W", "W", "W", "W", "W", "W", "W", "W", "W", "W", "W", "W", "W", "W", "W", "W", "W", "W", "W", "W", "W", "W", "W", "W", "W", "W", "W", "W", "W", "W", "W", "W", "W", "W", "W", "W", "W", "W", "W", "W", "W", "W", "W", "W", "W", "W", "W", "W", "W", "W", "W", "W", "W", "W", "W", "W", "W", "W", "W", "W", "W", "W", "W", "W", "W", "W", "W", "W", "W", "W", "W", "W", "W", "W", "W", "W", "W", "O"], "cell": [[9.5064, 0.0, 0.0], [0.0, 10.020625, 0.0], [0.0, 0.0, 18.675206]], "positions": [[2.373031, 4.038038, 14.537774], [3.595722, 2.008303, 15.768893], [3.656714, 5.015263, 16.683458], [2.071342, 3.030026, 17.709985], [0.483181, 1.013188, 0.030789], [3.650579, 4.036983, 1.01534], [2.06847, 2.020593, 2.025833], [2.065825, 5.043674, 3.059178], [3.602297, 3.049877, 3.956826], [1.158504, 1.998678, 13.303213], [2.670822, -0.008708, 12.387529], [2.674803, 3.015096, 11.36791], [1.092959, 0.993262, 10.355248], [9.014147, 9.025963, 9.382449], [2.685421, 1.992285, 8.37908], [1.082622, 0.006524, 7.34369], [1.185098, 3.001809, 6.427037], [2.551764, 0.998357, 5.262675], [3.956779, 9.049481, 14.536753], [5.177937, 7.018558, 15.770385], [5.242639, 0.00366, 16.681474], [3.655716, 8.038663, 17.709949], [2.065049, 6.024511, 0.045138], [5.238992, 9.039806, 1.016574], [3.64094, 7.029587, 2.041404], [3.674746, 0.044908, 3.033369], [5.145002, 8.043946, 3.97561], [2.742022, 7.010227, 13.306649], [4.256129, 5.002302, 12.392783], [4.25801, 8.025817, 11.37053], [2.67659, 6.004531, 10.363668], [1.095956, 4.007713, 9.38093], [4.26424, 7.001662, 8.382001], [2.675122, 5.002197, 7.352143], [2.780256, 7.963032, 6.474046], [3.962151, 5.983176, 5.199245], [5.542256, 4.036197, 14.536813], [6.765157, 2.006518, 15.768286], [6.826143, 5.013849, 16.680979], [5.239832, 3.029587, 17.706313], [3.652845, 1.012909, 0.034936], [6.819135, 4.033049, 1.014233], [5.239271, 2.015474, 2.020602], [5.238027, 5.039, 3.044165], [6.751267, 3.032329, 3.966178], [4.326218, 1.998374, 13.304124], [5.839772, -0.007577, 12.390963], [5.84464, 3.014528, 11.368781], [4.260853, 0.993852, 10.358245], [2.668061, 9.027182, 9.375862], [5.852844, 1.996398, 8.377448], [4.264326, 0.001743, 7.345788], [4.351334, 3.033574, 6.432237], [5.566462, 0.988188, 5.203953], [7.126775, 9.048849, 14.536286], [8.348387, 7.017809, 15.769932], [8.411786, 0.002131, 16.683008], [6.822323, 8.036369, 17.706302], [5.232742, 6.021304, 0.037013], [8.409866, 9.040857, 1.022872], [6.813481, 7.021666, 2.031412], [6.825529, 0.018134, 3.053482], [8.284044, 7.978735, 3.962033], [5.912401, 7.010937, 13.306873], [7.425429, 5.002211, 12.391917], [7.426117, 8.025235, 11.368228], [5.846176, 6.001903, 10.371088], [4.264406, 4.012202, 9.385926], [7.431986, 7.001286, 8.373282], [5.845345, 5.014988, 7.361581], [5.911218, 8.015885, 6.431868], [7.110947, 5.968224, 5.200276], [8.711658, 4.03754, 14.536602], [0.427464, 2.007211, 15.768617], [0.488872, 5.014471, 16.683437], [8.409221, 3.02968, 17.705786], [6.821048, 1.008997, 0.037344], [0.482988, 4.031983, 1.018372], [8.401537, 2.012158, 2.012772], [8.409127, 5.020724, 3.04918], [0.397275, 3.021659, 3.966434], [7.496591, 1.998874, 13.304003], [9.008985, -0.008101, 12.388915], [9.013543, 3.013876, 11.364323], [7.430679, 0.994512, 10.359222], [5.842935, 9.022414, 9.385357], [9.022796, 1.990593, 8.367564], [7.420308, 0.011087, 7.350048], [7.501293, 3.020266, 6.43456], [8.62142, 0.946534, 5.15957], [0.788583, 9.048782, 14.536343], [2.009667, 7.018879, 15.771303], [2.074061, 0.003799, 16.682708], [0.487153, 8.037697, 17.711511], [8.403457, 6.021686, 0.040437], [2.07047, 9.043453, 1.020455], [0.479739, 7.020186, 2.038985], [0.477732, 0.046439, 3.001097], [1.981858, 8.045143, 3.995504], [9.081121, 7.010254, 13.305902], [1.08729, 5.001799, 12.39086], [1.088473, 8.025739, 11.366985], [9.01523, 6.003924, 10.362459], [7.434391, 4.012671, 9.385317], [1.092464, 6.997477, 8.378438], [9.018047, 5.003773, 7.350434], [9.020394, 7.975732, 6.46598], [0.784601, 5.995799, 5.21024], [0.905855, 9.781882, 5.114364]]}, "relaxed_by_dft_angstrom": {"symbols": ["W", "W", "W", "W", "W", "W", "W", "W", "W", "W", "W", "W", "W", "W", "W", "W", "W", "W", "W", "W", "W", "W", "W", "W", "W", "W", "W", "W", "W", "W", "W", "W", "W", "W", "W", "W", "W", "W", "W", "W", "W", "W", "W", "W", "W", "W", "W", "W", "W", "W", "W", "W", "W", "W", "W", "W", "W", "W", "W", "W", "W", "W", "W", "W", "W", "W", "W", "W", "W", "W", "W", "W", "W", "W", "W", "W", "W", "W", "W", "W", "W", "W", "W", "W", "W", "W", "W", "W", "W", "W", "W", "W", "W", "W", "W", "W", "W", "W", "W", "W", "W", "W", "W", "W", "W", "W", "W", "W", "O"], "cell": [[9.5064, 0.0, 0.0], [0.0, 10.020625, 0.0], [0.0, 0.0, 18.675206]], "positions": [[2.370722, 4.036958, 14.537627], [3.58639, 2.004778, 15.767631], [3.657521, 5.008134, 16.68283], [2.070448, 3.022518, 17.709747], [0.487784, 1.005671, 0.034519], [3.652384, 4.023715, 1.012875], [2.063326, 2.004604, 2.041635], [2.068444, 5.033147, 3.053643], [3.602005, 3.03537, 3.954417], [1.16094, 2.000435, 13.305989], [2.673293, -0.006285, 12.390579], [2.676827, 3.01887, 11.368749], [1.092123, 0.999474, 10.361649], [9.01551, 9.028157, 9.384634], [2.68358, 1.996997, 8.371362], [1.09015, 0.019483, 7.379573], [1.171105, 3.029337, 6.43212], [2.54821, 0.983727, 5.268335], [3.95456, 9.051091, 14.539925], [5.168936, 7.016879, 15.767242], [5.242291, -0.001777, 16.680224], [3.655109, 8.033812, 17.704062], [2.069025, 6.015236, 0.038462], [5.240701, 9.031214, 1.008453], [3.654662, 7.014178, 2.027051], [3.677815, 0.025066, 3.028795], [5.166601, 8.027805, 3.972767], [2.744512, 7.009981, 13.308749], [4.257632, 5.002901, 12.396216], [4.26304, 8.026838, 11.375118], [2.676709, 6.009256, 10.364773], [1.094255, 4.014852, 9.383373], [4.262903, 7.007741, 8.382845], [2.675875, 5.014016, 7.356157], [2.781536, 7.968144, 6.464774], [3.968485, 5.967124, 5.193337], [5.542305, 4.034053, 14.537525], [6.757549, 2.002354, 15.768249], [6.827202, 5.006847, 16.678831], [5.240002, 3.021155, 17.703888], [3.65362, 1.005346, 0.034076], [6.82277, 4.027529, 1.011745], [5.242143, 2.010292, 2.019061], [5.244209, 5.032018, 3.040725], [6.750476, 3.033443, 3.965138], [4.32834, 1.999916, 13.306976], [5.842256, -0.005032, 12.394], [5.845661, 3.015945, 11.370509], [4.260742, 0.998832, 10.360349], [2.67231, 9.027338, 9.385845], [5.84592, 2.004091, 8.378215], [4.2556, 0.009092, 7.353017], [4.34093, 3.034759, 6.433468], [5.551938, 0.962382, 5.201454], [7.12945, 9.051256, 14.535262], [8.340636, 7.012837, 15.767277], [8.411883, -0.003403, 16.68344], [6.822097, 8.030666, 17.700818], [5.236445, 6.010859, 0.029374], [8.41155, 9.031407, 1.013173], [6.822043, 7.01423, 2.020764], [6.831802, 0.014444, 3.044824], [8.298036, 7.977239, 3.946389], [5.91607, 7.013733, 13.309732], [7.427374, 5.003789, 12.393197], [7.429902, 8.029448, 11.372722], [5.848446, 6.004851, 10.373571], [4.26299, 4.021462, 9.387942], [7.427466, 7.006943, 8.379257], [5.843607, 5.02627, 7.361999], [5.913828, 8.019202, 6.432427], [7.11116, 5.961611, 5.204154], [8.712842, 4.037046, 14.537976], [0.418567, 2.003542, 15.767964], [0.489775, 5.007463, 16.682119], [8.409255, 3.023668, 17.705379], [6.824965, 1.003444, 0.036963], [0.485942, 4.022356, 1.015936], [8.402777, 2.002585, 2.024234], [8.411139, 5.019697, 3.042343], [0.403693, 3.034465, 3.964777], [7.499261, 2.001517, 13.307461], [9.011101, -0.005986, 12.393898], [9.01566, 3.016766, 11.364546], [7.432828, 0.999591, 10.363794], [5.84453, 9.026875, 9.390999], [9.023602, 1.995081, 8.355447], [7.41169, 0.017611, 7.363555], [7.491252, 3.03149, 6.441189], [8.56781, 0.977385, 5.138229], [0.788987, 9.047852, 14.537875], [2.004002, 7.012332, 15.768268], [2.073895, -0.002538, 16.680608], [0.488429, 8.032778, 17.705928], [8.408682, 6.014599, 0.036278], [2.069154, 9.033705, 1.01643], [0.489023, 7.012113, 2.026628], [0.484918, 0.030791, 3.006677], [2.041686, 8.025899, 3.968426], [9.081376, 7.009269, 13.308484], [1.088818, 5.003088, 12.392787], [1.090679, 8.028809, 11.370648], [9.01622, 6.008794, 10.364141], [7.433569, 4.016765, 9.387615], [1.089516, 7.003849, 8.380216], [9.018151, 5.024947, 7.350629], [9.028172, 8.001243, 6.448444], [0.786411, 6.019869, 5.201476], [0.824757, 9.88107, 5.176272]]}}, {"cell": "Σ5(310) tilt boundary with one O", "site": "in place of one W, 1.3 Å from site 1, with like sites only 2.57 Å apart, 4 neighbours at 2.03–2.14 Å and the next at 3.34", "energy_from_the_grain_eV": -1.864, "k_mesh": [4, 3, 2], "energy_eV": -1113049.4947804867, "stress_GPa": [[5.8752, -0.086, -0.8034], [-0.086, 4.3171, -0.6046], [-0.8034, -0.6046, 1.6555]], "total_site_moment_bohr_magnetons": 0.0, "start_made_by": "relaxation in the learned potential PET-MAD", "start_angstrom": {"symbols": ["W", "W", "W", "W", "W", "W", "W", "W", "W", "W", "W", "W", "W", "W", "W", "W", "W", "W", "W", "W", "W", "W", "W", "W", "W", "W", "W", "W", "W", "W", "W", "W", "W", "W", "W", "W", "W", "W", "W", "W", "W", "W", "W", "W", "W", "W", "W", "W", "W", "W", "W", "W", "W", "W", "W", "W", "W", "W", "W", "W", "W", "W", "W", "W", "W", "W", "W", "W", "W", "W", "W", "W", "W", "W", "W", "W", "W", "W", "W", "W", "W", "W", "W", "W", "W", "W", "W", "W", "W", "W", "W", "O", "W", "W", "W", "W", "W", "W", "W", "W", "W", "W", "W", "W", "W", "W", "W", "W"], "cell": [[9.5064, 0.0, 0.0], [0.0, 10.020625, 0.0], [0.0, 0.0, 18.675206]], "positions": [[2.384465, 3.954497, 14.453156], [3.659828, 2.034154, 15.789967], [3.689658, 5.093548, 16.663801], [2.114523, 3.067135, 17.690597], [0.53132, 1.038728, 0.02879], [3.700816, 4.056342, 1.003412], [2.106592, 2.032797, 2.014003], [2.103802, 5.053355, 3.043546], [3.61684, 3.042947, 3.961312], [1.082987, 1.955575, 13.276649], [2.628204, -0.037494, 12.415522], [2.629523, 3.007245, 11.375696], [1.049085, 0.981763, 10.365149], [8.975751, 9.023576, 9.394258], [2.638576, 1.996904, 8.383694], [1.062372, 0.012975, 7.35126], [1.126555, 3.023275, 6.440878], [2.377702, 1.000757, 5.203022], [3.965539, 9.070755, 14.552271], [5.267395, 7.074481, 15.821322], [5.285344, 0.032455, 16.692669], [3.697782, 8.063626, 17.705624], [2.121012, 6.084392, 0.032009], [5.273761, 9.057463, 1.012417], [3.692741, 7.040376, 2.034153], [3.685133, 0.04262, 3.046463], [5.201237, 8.054198, 3.966187], [2.575878, 6.949341, 13.62459], [4.180059, 5.028841, 12.424838], [4.189021, 8.015242, 11.430609], [2.623323, 6.020073, 10.422576], [1.049662, 4.015639, 9.388453], [4.218462, 7.012493, 8.396889], [2.641372, 5.02876, 7.364333], [2.711236, 8.028798, 6.449577], [3.961738, 6.009957, 5.206965], [5.535728, 4.063938, 14.541823], [6.810793, 2.036784, 15.77756], [6.888831, 5.039627, 16.681181], [5.286431, 3.064034, 17.707107], [3.693999, 1.043194, 0.038017], [6.871455, 4.056634, 1.008048], [5.276487, 2.029182, 2.021727], [5.273965, 5.053021, 3.05], [6.789593, 3.044243, 3.960357], [4.289494, 1.997981, 13.305323], [5.797185, -0.00415, 12.393735], [5.793623, 3.021127, 11.371081], [4.214279, 0.988736, 10.370577], [2.636009, 9.017444, 9.407803], [5.805398, 2.00028, 8.380041], [4.228006, 0.014026, 7.35299], [4.291666, 3.02452, 6.443737], [5.54558, 1.005196, 5.203267], [7.125499, 9.075491, 14.534658], [8.401125, 7.070282, 15.782479], [8.464296, 0.033295, 16.676796], [6.885226, 8.070121, 17.727596], [5.284343, 6.047468, 0.040775], [8.455857, 9.060561, 1.010246], [6.865098, 7.040067, 2.025247], [6.856811, 0.044246, 3.055069], [8.370379, 8.053656, 3.964044], [5.837947, 7.022809, 13.314748], [7.354086, 5.004318, 12.397622], [7.370216, 8.028482, 11.36772], [5.783973, 6.011549, 10.377374], [4.213575, 4.021065, 9.399341], [7.388057, 7.011462, 8.383063], [5.808186, 5.028828, 7.353751], [5.878459, 8.031581, 6.445143], [7.131262, 6.009408, 5.203313], [8.713647, 4.062356, 14.532944], [0.474563, 2.03962, 15.769574], [0.632926, 5.145963, 16.585602], [8.46376, 3.065104, 17.695588], [6.867722, 1.034224, 0.038015], [0.528838, 4.060641, 0.989107], [8.446956, 2.030259, 2.018307], [8.444451, 5.053891, 3.044213], [0.451907, 3.042865, 3.958187], [7.451095, 2.008458, 13.298485], [8.968515, -0.024646, 12.409419], [8.962957, 3.009132, 11.361445], [7.383067, 0.99366, 10.357788], [5.799808, 9.026136, 9.391332], [8.977092, 1.998062, 8.377898], [7.398314, 0.014871, 7.345441], [7.461453, 3.024009, 6.440721], [8.716525, 1.003707, 5.199871], [0.791878, 8.999956, 14.540298], [2.20264, 5.793006, 15.354848], [2.120752, 0.005476, 16.647334], [0.561799, 8.066005, 17.669767], [8.476155, 6.045619, 0.018066], [2.110997, 9.064741, 1.000543], [0.524695, 7.043082, 2.023416], [0.520107, 0.042952, 3.043347], [2.030977, 8.054356, 3.966587], [8.993812, 7.010643, 13.287508], [1.004271, 4.983388, 12.388004], [1.060121, 8.001309, 11.414266], [8.9601, 6.007689, 10.365756], [7.381808, 4.020716, 9.386094], [1.052914, 7.010487, 8.392188], [8.979636, 5.027139, 7.349921], [9.051456, 8.03013, 6.444208], [0.794062, 6.009338, 5.201884]]}, "relaxed_by_dft_angstrom": {"symbols": ["W", "W", "W", "W", "W", "W", "W", "W", "W", "W", "W", "W", "W", "W", "W", "W", "W", "W", "W", "W", "W", "W", "W", "W", "W", "W", "W", "W", "W", "W", "W", "W", "W", "W", "W", "W", "W", "W", "W", "W", "W", "W", "W", "W", "W", "W", "W", "W", "W", "W", "W", "W", "W", "W", "W", "W", "W", "W", "W", "W", "W", "W", "W", "W", "W", "W", "W", "W", "W", "W", "W", "W", "W", "W", "W", "W", "W", "W", "W", "W", "W", "W", "W", "W", "W", "W", "W", "W", "W", "W", "W", "O", "W", "W", "W", "W", "W", "W", "W", "W", "W", "W", "W", "W", "W", "W", "W", "W"], "cell": [[9.5064, 0.0, 0.0], [0.0, 10.020625, 0.0], [0.0, 0.0, 18.675206]], "positions": [[2.375261, 3.992088, 14.454093], [3.657254, 2.050132, 15.787103], [3.712297, 5.104, 16.685867], [2.111093, 3.075242, 17.690806], [0.528639, 1.043482, 0.025139], [3.695561, 4.061819, 1.011099], [2.101068, 2.038431, 2.015336], [2.100666, 5.059611, 3.043169], [3.608848, 3.040876, 3.960846], [1.092584, 1.954746, 13.292128], [2.627256, -0.044594, 12.423468], [2.633381, 2.998123, 11.382576], [1.053883, 0.981872, 10.366999], [8.979187, 9.022518, 9.395661], [2.645119, 1.994017, 8.382586], [1.066176, 0.014583, 7.353475], [1.136618, 3.022661, 6.437772], [2.376596, 1.000319, 5.201699], [3.958917, 9.06339, 14.534667], [5.279477, 7.084913, 15.830837], [5.275755, 0.035872, 16.687674], [3.679826, 8.065332, 17.69778], [2.114812, 6.08257, 0.0308], [5.27023, 9.064816, 1.011207], [3.689397, 7.043371, 2.033192], [3.681765, 0.046581, 3.041283], [5.189973, 8.059418, 3.969937], [2.562535, 6.938816, 13.591674], [4.178759, 5.015503, 12.42398], [4.188467, 8.005471, 11.434792], [2.631252, 6.008225, 10.414159], [1.055369, 4.009932, 9.384887], [4.224035, 7.011894, 8.39663], [2.648415, 5.029718, 7.367853], [2.713834, 8.031605, 6.448404], [3.958532, 6.012893, 5.203804], [5.523331, 4.059345, 14.560276], [6.79735, 2.03237, 15.7781], [6.889721, 5.041468, 16.676108], [5.283423, 3.07246, 17.710037], [3.688659, 1.046329, 0.031714], [6.867144, 4.0626, 1.011346], [5.272287, 2.033076, 2.02174], [5.271227, 5.054208, 3.057156], [6.786797, 3.044068, 3.955859], [4.305107, 1.996779, 13.313046], [5.804781, -0.01493, 12.397774], [5.802454, 3.015578, 11.373241], [4.220175, 0.988503, 10.372282], [2.639513, 9.017043, 9.407472], [5.810694, 1.995796, 8.379421], [4.23302, 0.015181, 7.354418], [4.298251, 3.026248, 6.440017], [5.546923, 1.009226, 5.203204], [7.122336, 9.06826, 14.534938], [8.391405, 7.061765, 15.778575], [8.458675, 0.033881, 16.672253], [6.88238, 8.076051, 17.723046], [5.285747, 6.052887, 0.048906], [8.451963, 9.067524, 1.009888], [6.860023, 7.046634, 2.026966], [6.853027, 0.047142, 3.050835], [8.365766, 8.060483, 3.965605], [5.851199, 7.002207, 13.322683], [7.360816, 4.997517, 12.396713], [7.373607, 8.023803, 11.369182], [5.794929, 6.007872, 10.374945], [4.221239, 4.017867, 9.396012], [7.39129, 7.009378, 8.379628], [5.81411, 5.027, 7.351393], [5.879066, 8.031521, 6.44783], [7.128787, 6.013653, 5.200692], [8.705922, 4.057253, 14.532023], [0.464278, 2.051475, 15.775504], [0.607851, 5.137321, 16.601522], [8.456569, 3.071298, 17.69304], [6.865078, 1.036931, 0.031979], [0.527837, 4.064419, 0.997706], [8.442427, 2.034789, 2.015752], [8.438723, 5.057671, 3.04787], [0.445466, 3.045576, 3.958734], [7.457936, 1.992687, 13.303323], [8.980148, -0.030155, 12.416689], [8.964914, 3.002039, 11.364075], [7.38794, 0.988191, 10.360264], [5.803174, 9.022727, 9.396814], [8.982355, 1.99517, 8.376315], [7.402286, 0.016733, 7.346195], [7.467191, 3.026952, 6.439349], [8.712149, 1.004672, 5.195801], [0.817515, 8.956355, 14.53524], [2.217119, 5.803129, 15.368188], [2.117557, 0.010645, 16.639365], [0.556264, 8.067313, 17.669265], [8.463916, 6.049779, 0.02635], [2.105253, 9.070488, 1.003372], [0.521643, 7.045425, 2.02593], [0.516999, 0.046594, 3.039097], [2.024027, 8.060759, 3.970303], [8.994625, 6.999595, 13.286392], [0.998965, 4.979487, 12.363859], [1.061731, 8.000584, 11.402046], [8.964561, 6.003508, 10.357041], [7.387586, 4.018068, 9.382937], [1.058536, 7.006567, 8.386343], [8.985755, 5.026065, 7.344403], [9.056222, 8.034585, 6.444234], [0.793414, 6.016705, 5.203987]]}}, {"cell": "clean Σ5(210) tilt boundary", "k_mesh": [4, 5, 2], "energy_eV": -873348.3189772194, "stress_GPa": [[3.3706, -0.0, -0.0], [-0.0, 5.5311, -0.2072], [-0.0, -0.2072, -0.4242]], "total_site_moment_bohr_magnetons": 0.0, "start_made_by": "relaxation in the learned potential PET-OMat", "start_angstrom": {"symbols": ["W", "W", "W", "W", "W", "W", "W", "W", "W", "W", "W", "W", "W", "W", "W", "W", "W", "W", "W", "W", "W", "W", "W", "W", "W", "W", "W", "W", "W", "W", "W", "W", "W", "W", "W", "W", "W", "W", "W", "W", "W", "W", "W", "W", "W", "W", "W", "W", "W", "W", "W", "W", "W", "W", "W", "W", "W", "W", "W", "W", "W", "W", "W", "W", "W", "W", "W", "W", "W", "W", "W", "W", "W", "W", "W", "W", "W", "W", "W", "W", "W", "W", "W", "W"], "cell": [[9.5064, 0.0, 0.0], [0.0, 7.085652, -0.0], [0.0, 3.306638, 20.520443]], "positions": [[3.970209, 3.600212, 15.519647], [0.779628, 8.123897, 16.835357], [2.358479, 5.814654, 17.08991], [0.761426, 3.705088, 18.057112], [2.355851, 8.637612, 18.879548], [0.770476, 6.485884, 19.421484], [2.352271, 4.395196, 20.117152], [0.767871, 5.997324, 0.43363], [2.354876, 3.906635, 1.129298], [0.771451, 1.754907, 1.671234], [2.345826, 6.687431, 2.49367], [0.774079, 4.577866, 3.460872], [2.364028, 2.268622, 3.715425], [8.723409, 6.792307, 5.031135], [2.373225, 8.440734, 14.781387], [0.788469, 6.260238, 14.281491], [2.377151, 4.167662, 13.43645], [0.790632, 9.103131, 12.713477], [2.374877, 6.957608, 12.073892], [0.790309, 4.85036, 11.343354], [2.374733, 2.725587, 10.60598], [0.790333, 7.666932, 9.944802], [2.374709, 5.542159, 9.207428], [0.790477, 3.434911, 8.47689], [2.375032, 1.289388, 7.837305], [0.792751, 6.224857, 7.114332], [2.372869, 4.132281, 6.269291], [0.788825, 1.951785, 5.769395], [7.139009, 3.600212, 15.519647], [3.948428, 8.123897, 16.835357], [5.527279, 5.814654, 17.08991], [3.930226, 3.705088, 18.057112], [5.524651, 8.637612, 18.879548], [3.939276, 6.485884, 19.421484], [5.521071, 4.395196, 20.117152], [3.936671, 5.997324, 0.43363], [5.523676, 3.906635, 1.129298], [3.940251, 1.754907, 1.671234], [5.514626, 6.687431, 2.49367], [3.942879, 4.577866, 3.460872], [5.532828, 2.268622, 3.715425], [2.385809, 6.792307, 5.031135], [5.542025, 8.440734, 14.781387], [3.957269, 6.260238, 14.281491], [5.545951, 4.167662, 13.43645], [3.959432, 9.103131, 12.713477], [5.543677, 6.957608, 12.073892], [3.959109, 4.85036, 11.343354], [5.543533, 2.725587, 10.60598], [3.959133, 7.666932, 9.944802], [5.543509, 5.542159, 9.207428], [3.959277, 3.434911, 8.47689], [5.543832, 1.289388, 7.837305], [3.961551, 6.224857, 7.114332], [5.541669, 4.132281, 6.269291], [3.957625, 1.951785, 5.769395], [0.801409, 3.600212, 15.519647], [7.117228, 8.123897, 16.835357], [8.696079, 5.814654, 17.08991], [7.099026, 3.705088, 18.057112], [8.693451, 8.637612, 18.879548], [7.108076, 6.485884, 19.421484], [8.689871, 4.395196, 20.117152], [7.105471, 5.997324, 0.43363], [8.692476, 3.906635, 1.129298], [7.109051, 1.754907, 1.671234], [8.683426, 6.687431, 2.49367], [7.111679, 4.577866, 3.460872], [8.701628, 2.268622, 3.715425], [5.554609, 6.792307, 5.031135], [8.710825, 8.440734, 14.781387], [7.126069, 6.260238, 14.281491], [8.714751, 4.167662, 13.43645], [7.128232, 9.103131, 12.713477], [8.712477, 6.957608, 12.073892], [7.127909, 4.85036, 11.343354], [8.712333, 2.725587, 10.60598], [7.127933, 7.666932, 9.944802], [8.712309, 5.542159, 9.207428], [7.128077, 3.434911, 8.47689], [8.712632, 1.289388, 7.837305], [7.130351, 6.224857, 7.114332], [8.710469, 4.132281, 6.269291], [7.126425, 1.951785, 5.769395]]}, "relaxed_by_dft_angstrom": {"symbols": ["W", "W", "W", "W", "W", "W", "W", "W", "W", "W", "W", "W", "W", "W", "W", "W", "W", "W", "W", "W", "W", "W", "W", "W", "W", "W", "W", "W", "W", "W", "W", "W", "W", "W", "W", "W", "W", "W", "W", "W", "W", "W", "W", "W", "W", "W", "W", "W", "W", "W", "W", "W", "W", "W", "W", "W", "W", "W", "W", "W", "W", "W", "W", "W", "W", "W", "W", "W", "W", "W", "W", "W", "W", "W", "W", "W", "W", "W", "W", "W", "W", "W", "W", "W"], "cell": [[9.5064, 0.0, 0.0], [0.0, 7.085652, 0.0], [0.0, 3.306638, 20.520443]], "positions": [[3.996915, 3.588903, 15.539296], [0.775267, 8.171619, 16.817255], [2.34788, 5.810677, 17.122332], [0.736823, 3.701571, 18.064305], [2.341086, 8.6205, 18.886133], [0.757346, 6.487982, 19.422564], [2.335511, 4.38627, 20.125752], [0.751111, 6.006249, 0.42503], [2.341746, 3.904537, 1.128218], [0.756686, 1.772019, 1.664649], [2.321223, 6.690948, 2.486477], [0.76348, 4.581842, 3.42845], [2.359667, 2.2209, 3.733527], [8.750115, 6.803617, 5.011486], [2.380183, 8.383916, 14.762069], [0.794782, 6.221426, 14.262288], [2.389247, 4.145923, 13.441897], [0.799712, 9.100869, 12.711982], [2.382005, 6.95183, 12.055969], [0.797826, 4.84338, 11.342468], [2.383155, 2.723658, 10.603787], [0.798755, 7.668861, 9.946995], [2.382226, 5.549139, 9.208314], [0.797605, 3.440689, 8.494813], [2.384112, 1.29165, 7.8388], [0.804847, 6.246596, 7.108885], [2.379182, 4.171093, 6.288494], [0.795783, 2.008603, 5.788713], [7.165715, 3.588903, 15.539296], [3.944067, 8.171619, 16.817255], [5.51668, 5.810677, 17.122332], [3.905623, 3.701571, 18.064305], [5.509886, 8.6205, 18.886133], [3.926146, 6.487982, 19.422564], [5.504311, 4.38627, 20.125752], [3.919911, 6.006249, 0.42503], [5.510546, 3.904537, 1.128218], [3.925486, 1.772019, 1.664649], [5.490023, 6.690948, 2.486477], [3.93228, 4.581842, 3.42845], [5.528467, 2.2209, 3.733527], [2.412515, 6.803617, 5.011486], [5.548983, 8.383916, 14.762069], [3.963582, 6.221426, 14.262288], [5.558047, 4.145923, 13.441897], [3.968512, 9.100869, 12.711982], [5.550805, 6.95183, 12.055969], [3.966626, 4.84338, 11.342468], [5.551955, 2.723658, 10.603787], [3.967555, 7.668861, 9.946995], [5.551026, 5.549139, 9.208314], [3.966405, 3.440689, 8.494813], [5.552912, 1.29165, 7.8388], [3.973647, 6.246596, 7.108885], [5.547982, 4.171093, 6.288494], [3.964583, 2.008603, 5.788713], [0.828115, 3.588903, 15.539296], [7.112867, 8.171619, 16.817255], [8.68548, 5.810677, 17.122332], [7.074423, 3.701571, 18.064305], [8.678686, 8.6205, 18.886133], [7.094946, 6.487982, 19.422564], [8.673111, 4.38627, 20.125752], [7.088711, 6.006249, 0.42503], [8.679346, 3.904537, 1.128218], [7.094286, 1.772019, 1.664649], [8.658823, 6.690948, 2.486477], [7.10108, 4.581842, 3.42845], [8.697267, 2.2209, 3.733527], [5.581315, 6.803617, 5.011486], [8.717783, 8.383916, 14.762069], [7.132382, 6.221426, 14.262288], [8.726847, 4.145923, 13.441897], [7.137312, 9.100869, 12.711982], [8.719605, 6.95183, 12.055969], [7.135426, 4.84338, 11.342468], [8.720755, 2.723658, 10.603787], [7.136355, 7.668861, 9.946995], [8.719826, 5.549139, 9.208314], [7.135205, 3.440689, 8.494813], [8.721712, 1.29165, 7.8388], [7.142447, 6.246596, 7.108885], [8.716782, 4.171093, 6.288494], [7.133383, 2.008603, 5.788713]]}}, {"cell": "Σ5(210) tilt boundary with one O", "site": "interstitial, 5 neighbours at 2.08–2.31 Å and the next at 3.26", "energy_from_the_grain_eV": -3.728, "k_mesh": [4, 5, 2], "energy_eV": -873917.2743186558, "stress_GPa": [[3.0104, -0.0541, -0.647], [-0.0541, 3.9742, -0.3601], [-0.647, -0.3601, -2.3529]], "total_site_moment_bohr_magnetons": 0.0, "start_made_by": "relaxation in the learned potential PET-MAD", "start_angstrom": {"symbols": ["W", "W", "W", "W", "W", "W", "W", "W", "W", "W", "W", "W", "W", "W", "W", "W", "W", "W", "W", "W", "W", "W", "W", "W", "W", "W", "W", "W", "W", "W", "W", "W", "W", "W", "W", "W", "W", "W", "W", "W", "W", "W", "W", "W", "W", "W", "W", "W", "W", "W", "W", "W", "W", "W", "W", "W", "W", "W", "W", "W", "W", "W", "W", "W", "W", "W", "W", "W", "W", "W", "W", "W", "W", "W", "W", "W", "W", "W", "W", "W", "W", "W", "W", "W", "O"], "cell": [[9.5064, 0.0, 0.0], [0.0, 7.085652, 0.0], [0.0, 3.306638, 20.520443]], "positions": [[3.938081, 3.562503, 15.514573], [0.788786, 8.148133, 16.794331], [2.379181, 5.78323, 17.088216], [0.801066, 3.67985, 18.034676], [2.383083, 8.607098, 18.839124], [0.796319, 6.465487, 19.384221], [2.388854, 4.360298, 20.076762], [0.791646, 5.999813, 0.361649], [2.38901, 3.855827, 1.008916], [0.7967, 1.716141, 1.621168], [2.409448, 6.659332, 2.449729], [0.690292, 4.819737, 4.106705], [2.373003, 2.391773, 3.674652], [8.621784, 6.853011, 5.022632], [2.366587, 8.366835, 14.749558], [0.779722, 6.204855, 14.254995], [2.357792, 4.130602, 13.440403], [0.774906, 9.081124, 12.707934], [2.357436, 6.931169, 12.056321], [0.773619, 4.823203, 11.347326], [2.355912, 2.701072, 10.614571], [0.771253, 7.645783, 9.953971], [2.35536, 5.533836, 9.216576], [0.767131, 3.40983, 8.512983], [2.353088, 1.267634, 7.843987], [0.755858, 6.229306, 7.112555], [2.357761, 4.143648, 6.380197], [0.784205, 1.983015, 5.773877], [7.107287, 3.562802, 15.519126], [3.961173, 8.149381, 16.79457], [5.550149, 5.788162, 17.102668], [3.980918, 3.680247, 18.03319], [5.560167, 8.60565, 18.856997], [3.97963, 6.464893, 19.383689], [5.568915, 4.373659, 20.101052], [3.991383, 6.000335, 0.358004], [5.542493, 3.909649, 1.11277], [3.971439, 1.71368, 1.620408], [5.554918, 6.706713, 2.452437], [4.0756, 4.824379, 4.108216], [5.505165, 2.29607, 3.703254], [2.321257, 6.909574, 5.050659], [5.536119, 8.366872, 14.751514], [3.949299, 6.205147, 14.255016], [5.526892, 4.130023, 13.441534], [3.943507, 9.081159, 12.707918], [5.52611, 6.931638, 12.059349], [3.941097, 4.823241, 11.347159], [5.5254, 2.700964, 10.61488], [3.938132, 7.645998, 9.953646], [5.520622, 5.530421, 9.228334], [3.940307, 3.410531, 8.512197], [5.519417, 1.264991, 7.851058], [3.939913, 6.229453, 7.110467], [5.547756, 4.134732, 6.363613], [3.934122, 1.981773, 5.775084], [0.768802, 3.562195, 15.515884], [7.128431, 8.148215, 16.79739], [8.714302, 5.787743, 17.103769], [7.145253, 3.686471, 18.04225], [8.713405, 8.605738, 18.857712], [7.141402, 6.479158, 19.410687], [8.715795, 4.374182, 20.101962], [7.144871, 6.005055, 0.401183], [8.738769, 3.910809, 1.113465], [7.136288, 1.772454, 1.657904], [8.757312, 6.712324, 2.455084], [7.130515, 4.606253, 3.310756], [8.743015, 2.297139, 3.703283], [5.536509, 6.853154, 5.014895], [8.703817, 8.366564, 14.751205], [7.117583, 6.204144, 14.257764], [8.695441, 4.129859, 13.441944], [7.112355, 9.081152, 12.708599], [8.695378, 6.931486, 12.059363], [7.110652, 4.823586, 11.350372], [8.692711, 2.700866, 10.615358], [7.108039, 7.645759, 9.958884], [8.695208, 5.530055, 9.228264], [7.106275, 3.408937, 8.516396], [8.692375, 1.265876, 7.852132], [7.099773, 6.225379, 7.143184], [8.674606, 4.135453, 6.364538], [7.11199, 1.983316, 5.77389], [2.364316, 4.514042, 2.943307]]}, "relaxed_by_dft_angstrom": {"symbols": ["W", "W", "W", "W", "W", "W", "W", "W", "W", "W", "W", "W", "W", "W", "W", "W", "W", "W", "W", "W", "W", "W", "W", "W", "W", "W", "W", "W", "W", "W", "W", "W", "W", "W", "W", "W", "W", "W", "W", "W", "W", "W", "W", "W", "W", "W", "W", "W", "W", "W", "W", "W", "W", "W", "W", "W", "W", "W", "W", "W", "W", "W", "W", "W", "W", "W", "W", "W", "W", "W", "W", "W", "W", "W", "W", "W", "W", "W", "W", "W", "W", "W", "W", "W", "O"], "cell": [[9.5064, 0.0, 0.0], [0.0, 7.085652, 0.0], [0.0, 3.306638, 20.520443]], "positions": [[3.762655, 3.558272, 15.543491], [0.808053, 8.147032, 16.791708], [2.428987, 5.800292, 17.078668], [0.950985, 3.678848, 18.032549], [2.46427, 8.607119, 18.834618], [0.870419, 6.462831, 19.375232], [2.479774, 4.361779, 20.073008], [0.866538, 5.984521, 0.359167], [2.450976, 3.853587, 0.997962], [0.860314, 1.712241, 1.621443], [2.453911, 6.694105, 2.42771], [0.679896, 4.86144, 4.185455], [2.397819, 2.451217, 3.659613], [8.552981, 6.900256, 5.006916], [2.315682, 8.354487, 14.744867], [0.735212, 6.187203, 14.261271], [2.277064, 4.116419, 13.439837], [0.716691, 9.070701, 12.709667], [2.311111, 6.920451, 12.053846], [0.729985, 4.817823, 11.346796], [2.309772, 2.69553, 10.617491], [0.729939, 7.641514, 9.946962], [2.315672, 5.52558, 9.209016], [0.733807, 3.412951, 8.517289], [2.323202, 1.282013, 7.843327], [0.734643, 6.233105, 7.100417], [2.340006, 4.135794, 6.367258], [0.759182, 1.990286, 5.774573], [6.929367, 3.555459, 15.546788], [3.986291, 8.133971, 16.793943], [5.597535, 5.799425, 17.089723], [4.130845, 3.673484, 18.03543], [5.636305, 8.604467, 18.85585], [4.049992, 6.457238, 19.379773], [5.659731, 4.37219, 20.099029], [4.064944, 5.984561, 0.379391], [5.613967, 3.901965, 1.1039], [4.038528, 1.718824, 1.629829], [5.651607, 6.720213, 2.458808], [4.072687, 4.844668, 4.201188], [5.530332, 2.348685, 3.681614], [2.311455, 6.98145, 5.041065], [5.484432, 8.356294, 14.747399], [3.902998, 6.185316, 14.259151], [5.444115, 4.115957, 13.4401], [3.884496, 9.070248, 12.708787], [5.480132, 6.919636, 12.060814], [3.896948, 4.816635, 11.348405], [5.480624, 2.694422, 10.618689], [3.897315, 7.64067, 9.949604], [5.486924, 5.522139, 9.221429], [3.9064, 3.410898, 8.520596], [5.493851, 1.280508, 7.848926], [3.906362, 6.231908, 7.112784], [5.524107, 4.130241, 6.34656], [3.920773, 1.988281, 5.7689], [0.59238, 3.563996, 15.543163], [7.149624, 8.135422, 16.797542], [8.765933, 5.805929, 17.084435], [7.292075, 3.684116, 18.034105], [8.794421, 8.603337, 18.848246], [7.210959, 6.466964, 19.400302], [8.801421, 4.3703, 20.092415], [7.220369, 5.9875, 0.395983], [8.800661, 3.887041, 1.092457], [7.209328, 1.756539, 1.663052], [8.837007, 6.691725, 2.435475], [7.172918, 4.622144, 3.328452], [8.78139, 2.325104, 3.681549], [5.518397, 6.891158, 5.052933], [8.651865, 8.358578, 14.748356], [7.072749, 6.186122, 14.262812], [8.613824, 4.115742, 13.439595], [7.053713, 9.070575, 12.711602], [8.649552, 6.919762, 12.061319], [7.067605, 4.816953, 11.352644], [8.647072, 2.693223, 10.616051], [7.067957, 7.638352, 9.949917], [8.657556, 5.523415, 9.22085], [7.077404, 3.411044, 8.520878], [8.659664, 1.277053, 7.839432], [7.076173, 6.220378, 7.131285], [8.6602, 4.131418, 6.340871], [7.090721, 1.998725, 5.764707], [2.376713, 4.45388, 2.983781]]}}, {"cell": "Σ5(210) tilt boundary with one O", "site": "interstitial, 5 neighbours at 2.02–2.15 Å and the next at 3.34", "energy_from_the_grain_eV": -3.502, "k_mesh": [4, 5, 2], "energy_eV": -873917.0653177184, "stress_GPa": [[2.8777, 0.0072, 0.5855], [0.0072, 4.0431, 0.0895], [0.5855, 0.0895, -1.8969]], "total_site_moment_bohr_magnetons": 0.0, "start_made_by": "relaxation in the learned potential PET-MAD", "start_angstrom": {"symbols": ["W", "W", "W", "W", "W", "W", "W", "W", "W", "W", "W", "W", "W", "W", "W", "W", "W", "W", "W", "W", "W", "W", "W", "W", "W", "W", "W", "W", "W", "W", "W", "W", "W", "W", "W", "W", "W", "W", "W", "W", "W", "W", "W", "W", "W", "W", "W", "W", "W", "W", "W", "W", "W", "W", "W", "W", "W", "W", "W", "W", "W", "W", "W", "W", "W", "W", "W", "W", "W", "W", "W", "W", "W", "W", "W", "W", "W", "W", "W", "W", "W", "W", "W", "W", "O"], "cell": [[9.5064, 0.0, 0.0], [0.0, 7.085652, 0.0], [0.0, 3.306638, 20.520443]], "positions": [[3.871404, 3.547888, 15.487261], [0.759015, 8.195533, 16.830339], [2.383579, 6.038199, 17.155338], [0.863295, 3.644654, 18.124101], [2.391292, 8.600304, 18.931726], [0.807137, 6.475551, 19.4314], [2.399508, 4.374262, 20.180958], [0.807561, 5.998496, 0.450933], [2.393134, 3.897823, 1.147971], [0.798233, 1.766161, 1.687597], [2.397219, 6.688177, 2.502853], [0.793137, 4.581831, 3.443558], [2.375865, 2.222149, 3.745736], [8.689968, 6.807476, 5.026539], [2.355873, 8.369182, 14.758453], [0.775193, 6.218051, 14.255772], [2.341748, 4.141441, 13.377888], [0.761102, 9.106199, 12.703066], [2.350862, 6.954689, 12.056125], [0.762044, 4.849544, 11.327329], [2.351655, 2.724319, 10.59478], [0.768517, 7.673231, 9.947828], [2.354491, 5.553093, 9.206669], [0.769997, 3.443926, 8.493457], [2.357141, 1.295385, 7.843443], [0.770823, 6.249257, 7.11392], [2.362657, 4.171639, 6.291489], [0.781387, 2.008608, 5.795248], [7.07399, 3.578263, 15.529968], [3.98827, 8.195405, 16.829319], [5.550326, 5.778814, 17.123221], [3.979303, 3.642281, 18.132666], [5.56564, 8.614231, 18.907457], [3.982848, 6.475314, 19.430731], [5.570621, 4.37696, 20.146548], [3.983936, 5.997982, 0.452698], [5.562444, 3.896171, 1.138717], [3.97564, 1.76629, 1.68825], [5.569974, 6.686647, 2.499385], [3.963248, 4.581855, 3.444611], [5.546414, 2.222114, 3.743582], [2.350625, 6.80778, 5.02856], [5.526682, 8.400925, 14.762205], [3.935246, 6.217599, 14.255261], [5.51599, 4.156619, 13.436691], [3.937028, 9.106692, 12.704778], [5.519751, 6.95762, 12.057776], [3.941539, 4.849395, 11.328673], [5.52192, 2.728814, 10.603263], [3.937805, 7.673048, 9.94807], [5.524663, 5.55388, 9.208233], [3.939831, 3.443918, 8.493815], [5.52626, 1.295579, 7.844181], [3.940687, 6.248953, 7.113713], [5.531609, 4.171249, 6.291431], [3.950959, 2.008408, 5.795242], [0.750477, 3.548286, 15.477477], [7.127319, 8.142339, 16.823533], [8.722156, 5.779134, 17.123116], [7.166636, 3.6872, 18.071339], [8.723666, 8.616457, 18.906141], [7.148257, 6.470215, 19.429322], [8.735552, 4.376919, 20.141564], [7.149381, 5.997329, 0.442961], [8.730707, 3.896006, 1.137909], [7.140478, 1.766681, 1.681393], [8.732425, 6.686886, 2.498302], [7.13159, 4.580862, 3.441952], [8.711863, 2.222089, 3.743418], [5.520033, 6.807733, 5.027271], [8.69221, 8.399883, 14.760666], [7.10742, 6.224542, 14.258815], [8.672647, 4.155888, 13.431576], [7.101633, 9.105301, 12.709545], [8.688169, 6.957655, 12.056915], [7.10434, 4.851021, 11.336565], [8.687014, 2.728718, 10.602277], [7.106221, 7.673656, 9.947946], [8.690677, 5.553864, 9.208117], [7.108037, 3.444461, 8.494752], [8.694189, 1.295547, 7.844003], [7.109008, 6.248892, 7.112977], [8.700037, 4.171503, 6.291245], [7.119492, 2.008266, 5.794849], [2.36089, 4.022059, 16.739358]]}, "relaxed_by_dft_angstrom": {"symbols": ["W", "W", "W", "W", "W", "W", "W", "W", "W", "W", "W", "W", "W", "W", "W", "W", "W", "W", "W", "W", "W", "W", "W", "W", "W", "W", "W", "W", "W", "W", "W", "W", "W", "W", "W", "W", "W", "W", "W", "W", "W", "W", "W", "W", "W", "W", "W", "W", "W", "W", "W", "W", "W", "W", "W", "W", "W", "W", "W", "W", "W", "W", "W", "W", "W", "W", "W", "W", "W", "W", "W", "W", "W", "W", "W", "W", "W", "W", "W", "W", "W", "W", "W", "W", "O"], "cell": [[9.5064, 0.0, 0.0], [0.0, 7.085652, 0.0], [0.0, 3.306638, 20.520443]], "positions": [[3.913003, 3.557015, 15.450407], [0.75042, 8.147291, 16.823819], [2.401283, 6.048304, 16.936063], [0.864025, 3.600583, 18.168637], [2.427774, 8.541824, 18.903687], [0.84861, 6.435237, 19.436822], [2.445449, 4.343754, 20.184712], [0.864133, 5.960813, 0.453346], [2.439215, 3.865409, 1.150122], [0.850719, 1.736278, 1.702297], [2.501567, 6.657905, 2.503883], [0.834527, 4.543736, 3.454364], [2.388831, 2.204936, 3.756607], [8.545027, 6.803649, 5.008555], [2.354624, 8.392838, 14.76488], [0.766394, 6.255661, 14.258609], [2.331511, 4.173375, 13.384249], [0.748124, 9.131657, 12.710129], [2.331135, 6.986023, 12.047518], [0.737493, 4.87826, 11.33026], [2.325193, 2.752885, 10.593669], [0.7385, 7.701201, 9.94587], [2.323796, 5.579527, 9.20275], [0.738287, 3.470647, 8.490683], [2.313864, 1.317453, 7.840619], [0.709425, 6.275095, 7.115861], [2.329379, 4.196638, 6.282771], [0.73872, 2.024871, 5.800163], [6.972985, 3.602204, 15.56296], [4.036883, 8.141964, 16.825633], [5.557782, 5.739434, 17.171844], [4.005227, 3.598647, 18.139243], [5.605306, 8.585567, 18.905363], [4.012746, 6.432449, 19.42946], [5.613205, 4.345403, 20.151906], [4.036139, 5.961886, 0.446305], [5.604812, 3.866509, 1.144139], [4.032613, 1.734957, 1.694743], [5.669592, 6.656791, 2.50852], [3.99868, 4.549811, 3.448236], [5.561157, 2.2068, 3.751634], [2.217582, 6.8056, 5.00798], [5.522372, 8.428752, 14.748382], [3.930815, 6.255654, 14.249484], [5.506916, 4.190793, 13.403538], [3.920693, 9.128087, 12.700274], [5.502452, 6.985003, 12.04613], [3.917908, 4.878747, 11.322826], [5.496487, 2.754645, 10.595364], [3.908142, 7.699779, 9.942023], [5.496787, 5.57676, 9.204617], [3.908557, 3.470581, 8.489411], [5.483608, 1.31522, 7.841948], [3.879031, 6.272832, 7.1153], [5.500868, 4.195013, 6.288435], [3.911119, 2.026353, 5.801837], [0.786341, 3.546228, 15.487874], [7.144787, 8.136515, 16.824576], [8.760364, 5.751326, 17.16465], [7.241124, 3.652768, 18.082251], [8.761203, 8.573994, 18.910887], [7.180435, 6.435179, 19.442897], [8.777993, 4.347559, 20.167651], [7.202678, 5.966274, 0.450312], [8.773946, 3.86407, 1.144919], [7.191598, 1.735938, 1.690604], [8.844115, 6.654716, 2.50752], [7.168046, 4.550983, 3.446027], [8.720196, 2.20519, 3.75129], [5.390804, 6.807243, 5.009326], [8.679138, 8.446292, 14.76163], [7.10393, 6.243361, 14.25657], [8.668859, 4.193028, 13.456374], [7.088065, 9.137879, 12.709249], [8.671754, 6.987656, 12.057048], [7.086208, 4.875869, 11.332891], [8.664473, 2.757776, 10.60483], [7.077832, 7.70144, 9.949187], [8.664113, 5.578324, 9.20865], [7.078682, 3.469478, 8.491343], [8.652521, 1.316532, 7.844407], [7.048837, 6.273229, 7.119772], [8.669014, 4.194652, 6.287448], [7.077914, 2.026158, 5.804324], [2.393146, 4.030501, 16.782731]]}}, {"cell": "Σ5(210) tilt boundary with one O", "site": "interstitial, 5 neighbours at 2.00–2.42 Å and the next at 3.17", "energy_from_the_grain_eV": -3.401, "k_mesh": [4, 5, 2], "energy_eV": -873916.9608664503, "stress_GPa": [[2.2771, -0.0051, 0.0563], [-0.0051, 3.89, -1.1275], [0.0563, -1.1275, -1.9828]], "total_site_moment_bohr_magnetons": 0.0, "start_made_by": "relaxation in the learned potential PET-MAD", "start_angstrom": {"symbols": ["W", "W", "W", "W", "W", "W", "W", "W", "W", "W", "W", "W", "W", "W", "W", "W", "W", "W", "W", "W", "W", "W", "W", "W", "W", "W", "W", "W", "W", "W", "W", "W", "W", "W", "W", "W", "W", "W", "W", "W", "W", "W", "W", "W", "W", "W", "W", "W", "W", "W", "W", "W", "W", "W", "W", "W", "W", "W", "W", "W", "W", "W", "W", "W", "W", "W", "W", "W", "W", "W", "W", "W", "W", "W", "W", "W", "W", "W", "W", "W", "W", "W", "W", "W", "O"], "cell": [[9.5064, 0.0, 0.0], [0.0, 7.085652, 0.0], [0.0, 3.306638, 20.520443]], "positions": [[3.977975, 3.599775, 15.540481], [0.781599, 8.286768, 16.856774], [2.518046, 5.929671, 17.24438], [0.810229, 3.779212, 18.107027], [2.376976, 8.709604, 18.910178], [0.793753, 6.580231, 19.457936], [2.372666, 4.456114, 20.148519], [0.791262, 6.083755, 0.450401], [2.376411, 3.973287, 1.157058], [0.787671, 1.834297, 1.683257], [2.369282, 6.749416, 2.498611], [0.785458, 4.62625, 3.456105], [2.371362, 2.258394, 3.748424], [8.709211, 6.80893, 5.022784], [2.368679, 8.311744, 14.755754], [0.77721, 6.145957, 14.243386], [2.370907, 4.054157, 13.406073], [0.776387, 9.015687, 12.68261], [2.355162, 6.872737, 12.068236], [0.778084, 4.772007, 11.328235], [2.363271, 2.656392, 10.595947], [0.7793, 7.606187, 9.944629], [2.365077, 5.497392, 9.207933], [0.780358, 3.391324, 8.494717], [2.367287, 1.247047, 7.842838], [0.782548, 6.205359, 7.104507], [2.369296, 4.139549, 6.304162], [0.787507, 1.979775, 5.792761], [7.054011, 3.602093, 15.526585], [3.958798, 8.254651, 16.828253], [5.539405, 5.870714, 17.158169], [3.983332, 3.784835, 18.087966], [5.544228, 8.699275, 18.9203], [3.968789, 6.574362, 19.474399], [5.548798, 4.462268, 20.157793], [3.9591, 6.080732, 0.454486], [5.546258, 3.972259, 1.165111], [3.956342, 1.83337, 1.692928], [5.539412, 6.748055, 2.500857], [3.953675, 4.624778, 3.466102], [5.541429, 2.256849, 3.75051], [2.36837, 6.809007, 5.023072], [5.532152, 8.332449, 14.750825], [3.953, 6.149962, 14.293441], [5.525143, 4.076783, 13.39958], [3.9464, 9.027871, 12.706419], [5.529693, 6.883685, 12.055206], [3.949566, 4.782057, 11.332105], [5.530949, 2.659607, 10.592071], [3.949133, 7.609897, 9.943355], [5.533009, 5.498174, 9.204146], [3.949274, 3.392377, 8.494907], [5.535751, 1.246455, 7.841696], [3.951085, 6.205186, 7.102943], [5.538452, 4.139161, 6.303418], [3.955637, 1.97947, 5.793315], [0.75057, 3.383754, 15.394034], [7.116587, 8.258193, 16.828289], [8.556567, 5.928423, 17.249039], [7.13489, 3.787697, 18.074827], [8.71246, 8.712656, 18.909609], [7.123404, 6.574993, 19.474896], [8.723585, 4.456352, 20.145967], [7.130032, 6.081919, 0.453284], [8.715525, 3.973189, 1.156151], [7.126741, 1.833139, 1.692283], [8.709495, 6.748781, 2.498445], [7.123907, 4.624629, 3.465502], [8.711096, 2.258201, 3.748001], [5.538578, 6.809727, 5.023546], [8.696821, 8.313817, 14.757172], [7.109313, 6.151228, 14.292884], [8.682506, 4.052612, 13.398311], [7.110524, 9.027662, 12.704645], [8.705026, 6.873009, 12.069291], [7.111177, 4.782211, 11.331081], [8.698983, 2.655887, 10.594581], [7.11542, 7.609765, 9.943019], [8.701181, 5.497659, 9.207918], [7.117785, 3.392287, 8.494653], [8.704418, 1.24698, 7.842668], [7.120448, 6.205261, 7.102773], [8.707324, 4.139541, 6.303908], [7.125974, 1.979393, 5.793175], [0.763355, 5.112438, 16.339514]]}, "relaxed_by_dft_angstrom": {"symbols": ["W", "W", "W", "W", "W", "W", "W", "W", "W", "W", "W", "W", "W", "W", "W", "W", "W", "W", "W", "W", "W", "W", "W", "W", "W", "W", "W", "W", "W", "W", "W", "W", "W", "W", "W", "W", "W", "W", "W", "W", "W", "W", "W", "W", "W", "W", "W", "W", "W", "W", "W", "W", "W", "W", "W", "W", "W", "W", "W", "W", "W", "W", "W", "W", "W", "W", "W", "W", "W", "W", "W", "W", "W", "W", "W", "W", "W", "W", "W", "W", "W", "W", "W", "W", "O"], "cell": [[9.5064, 0.0, 0.0], [0.0, 7.085652, 0.0], [0.0, 3.306638, 20.520443]], "positions": [[4.02792, 3.588244, 15.53315], [0.787928, 8.237027, 16.866787], [2.514109, 5.937426, 17.239034], [0.794704, 3.768622, 18.121473], [2.380729, 8.718852, 18.905792], [0.792921, 6.598819, 19.483526], [2.373603, 4.473335, 20.132973], [0.796117, 6.090868, 0.446562], [2.378495, 3.979856, 1.161571], [0.79391, 1.839431, 1.687564], [2.38896, 6.753056, 2.50261], [0.790065, 4.634207, 3.456676], [2.368251, 2.260318, 3.748204], [8.684828, 6.81551, 5.024551], [2.368971, 8.31531, 14.765724], [0.779529, 6.171515, 14.216124], [2.370104, 4.065413, 13.409307], [0.777992, 9.020628, 12.68656], [2.357844, 6.876755, 12.060245], [0.777978, 4.775248, 11.322293], [2.362704, 2.658183, 10.598266], [0.777655, 7.60854, 9.937991], [2.361963, 5.498731, 9.202268], [0.777663, 3.390772, 8.492888], [2.361401, 1.248634, 7.839193], [0.773951, 6.202238, 7.101443], [2.361085, 4.137995, 6.298993], [0.77745, 1.977381, 5.794529], [7.005793, 3.588131, 15.538741], [3.964175, 8.207468, 16.834705], [5.54345, 5.862271, 17.16345], [3.983194, 3.785711, 18.073905], [5.545942, 8.704974, 18.911292], [3.976174, 6.583303, 19.487568], [5.548024, 4.463998, 20.15987], [3.964973, 6.087526, 0.45164], [5.546127, 3.976153, 1.174078], [3.963658, 1.83649, 1.693588], [5.5581, 6.749167, 2.509903], [3.955907, 4.631377, 3.461457], [5.538726, 2.254046, 3.747531], [2.346085, 6.814896, 5.024856], [5.532851, 8.316666, 14.746299], [3.954928, 6.139938, 14.287633], [5.52979, 4.074445, 13.382255], [3.949346, 9.022788, 12.70584], [5.531976, 6.884813, 12.042396], [3.9508, 4.783256, 11.330221], [5.53118, 2.660817, 10.586369], [3.948257, 7.610577, 9.939082], [5.531653, 5.496893, 9.199324], [3.945973, 3.393598, 8.49355], [5.529821, 1.244929, 7.837092], [3.942513, 6.199839, 7.099943], [5.531732, 4.13251, 6.30079], [3.94473, 1.977652, 5.797031], [0.777363, 3.366872, 15.386951], [7.116117, 8.206438, 16.835585], [8.574664, 5.939536, 17.239996], [7.122111, 3.786466, 18.079822], [8.71049, 8.717483, 18.906275], [7.115795, 6.583611, 19.490236], [8.722672, 4.473193, 20.134259], [7.133257, 6.08701, 0.452686], [8.714468, 3.979355, 1.161727], [7.130229, 1.836404, 1.69452], [8.726301, 6.753261, 2.501987], [7.130521, 4.631197, 3.462767], [8.709599, 2.260857, 3.748507], [5.514462, 6.814866, 5.029632], [8.697846, 8.317836, 14.767273], [7.111983, 6.140437, 14.289159], [8.688799, 4.06551, 13.413844], [7.113401, 9.023464, 12.707092], [8.705599, 6.87695, 12.061289], [7.11252, 4.78331, 11.330651], [8.699163, 2.658549, 10.599198], [7.113749, 7.610701, 9.939601], [8.700694, 5.498896, 9.202545], [7.116047, 3.393576, 8.493606], [8.697946, 1.248786, 7.839374], [7.111921, 6.19994, 7.09956], [8.701975, 4.13822, 6.298926], [7.116316, 1.977683, 5.796982], [0.78714, 5.10125, 16.382392]]}}], "run_times": ["r²SCAN equation of state in the DFT code (1 atoms): 12 s on 16 vCPUs (Intel Xeon).", "vibrations with the learned potential PET-OMat (128 atoms): 84 s on 16 vCPUs (AMD EPYC).", "search for sites, and vibrations, with the learned potential PET-MAD, 4 runs (84 to 128 atoms): 393 to 509 s each on 16 vCPUs (AMD EPYC).", "r²SCAN relaxation, 10 runs (84 to 128 atoms): 60 to 1,464 s each on 16 vCPUs (AMD EPYC, Intel Xeon).", "r²SCAN relaxation, 7 runs (96 to 129 atoms): 114 to 879 s each on 60 vCPUs (AMD EPYC).", "search for the boundary's structure with the learned potential PET-OMat, 3 runs (84 to 108 atoms): 39 to 58 s each on 16 vCPUs (AMD EPYC, Intel Xeon)."]}